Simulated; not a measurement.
{"material": "Te in Rh at 700 K", "family": "solutes at the grain boundaries of liners, plugs and other chip metals", "design": {"metal": "Rh", "solute": "Te", "kelvin": 700}, "subject": "A solute's segregation to high-angle grain boundaries of a metal", "method": "The DFT code: r²SCAN with PAW at 420 eV and Gaussian smearing of 0.2 eV, extrapolated to none, with spin where the host is Co, and a starting spin on solutes that may keep one. One solute lies in a crystal of 96 to 128 atoms, or at one of three high-angle boundaries in a periodic bicrystal of 80 to 112. The learned potential PET-OMat (or PET-MAD, for Ti, and for O and F in Co, Mo and W) picks up to four sites at each, and DFT relaxes them. The boundaries' widths, the harmonic vibrations and the thermal expansion come from such a potential. White and Coghlan's isotherm combines the sites. Each energy is corrected, from DFT's stress, for the strain that the cell would release if the grain could swell or the boundary widen. The boundary's stiffness is the potential's.", "check_against_measurements": {"summary": "No usable free energy of one solute was found measured in any of these metals, so the checks are on others. On fourteen pairs in Cu, Ni, Al, Pt and Nb, the change between two solutes was 0.28 eV off, against 0.46 for predicting no change, and on ten in Fe it was 0.55 against 0.35, mostly since P and S were 1.1 and 0.7 eV too strong, with nearly every large change in the right direction. The measured values were about 0.6 of ours, so the error grows with the strength. Four pairs in hcp metals were checked, which is too few for a verdict. Ca and Y in Mg (−0.37 and −0.25 eV) were near the −0.32 and −0.27 that we derived from single boundaries' profiles (Mouhib 2024, whose own value from the peak is about −0.16, and Robson 2016). Co and Cr in Zr were too strong by 1.2 and 0.5 eV, against tracer diffusion's −0.07 and 0 (Corvalán Moya 2007), and the cause is unchecked. In an as-grown Ru film, which needn't be at equilibrium, one impurity that segregates in our calculation wasn't enriched at the boundaries (Wang and co-workers). Nothing checks the deepest site or the added volume, and the clean boundaries' energies, which the reports print, failed a check against hot metals, by threefold in W and Mo.", "properties": {"free energy of segregation to the boundaries": {"bar": "unchecked", "least_change_taken_as_resolved": "0.7 eV"}}, "failed": {"a clean boundary's energy": "an error in a change of 0.60 in the logarithm, against a bar of 0.30 and 0.50 for predicting no change"}}, "limits": "Three ordered boundaries stand for a polycrystal's. The sites fill independently, so solutes neither attract nor repel one another, beyond their own images 5 to 10 Å away. Whether the solute would dissolve or precipitate isn't tested. A site is set aside if the boundary rebuilds around it and stays so without the solute. In the small cell one grain can slide about 1 Å towards a solute. Such sites are kept, and their number is rough. A solute with no preference comes out near −0.05 eV, since the sites that are counted can make several monolayers. The boundaries in Ti, hcp Co and Au include twins or other boundaries of low energy, since some that are more general rebuild in the potential. r²SCAN in the DFT code gives hcp Co a fault of −75 mJ/m², against a measured 27 (Korner 1983), and magnetises Pd, which is held nonmagnetic here. The causes are unchecked. A solute with spin starts from one state in each cell, and no lower one is sought. In test cells of non-magnetic metals, of which only Cu's had a grain boundary, other starts lowered none by more than 0.13 eV, except Co in Au (0.7 eV). At the twist boundaries of Ti and hcp Co, the k-mesh lacks some of the cell's symmetry along its long axis, which the DFT code may warn of. The effect wasn't measured.", "values": [{"property": "volume that one dissolved atom adds", "value": 6.102, "unit": "Å³"}, {"property": "free energy of segregation to the boundaries", "value": -0.919, "unit": "eV"}, {"property": "segregation energy at the deepest site that was calculated", "value": -1.118, "unit": "eV"}], "free_energy_of_segregation_eV_by_kelvin": {"400": -0.945, "500": -0.935, "600": -0.926, "700": -0.919, "800": -0.913, "900": -0.907}, "report": "Rh is fcc here, with a = 3.800 Å and a bulk modulus of 282 GPa.\nIn the grain, Te (in place of one Rh, 12 neighbours at 2.73 Å and the next at 3.81) changes the volume by +6.10 Å³, or +44% of one Rh atom's. The learned potential PET-OMat relaxed that cell, and r²SCAN's forces on it were too small to ask for a further step.\nThe energy to move one Te from the grain to each site, without vibrations, so that a negative one attracts it. The learned potential PET-OMat picked and first relaxed these sites, and r²SCAN in the DFT code relaxed them further wherever its forces asked for that. A site's number names a place in that clean boundary, and is the same for every solute in this metal. Its count can take in other sites that are nearly alike.\n  Σ5(210) tilt, clean 1.48 J/m² at 0 K:\n    -1.12 eV, counted as 6.2 sites/nm² (in place of one Rh, 0.1 Å from site 1, with like sites only 2.37 Å apart, 10 neighbours at 2.43–3.00 Å and the next at 3.65)\n    -1.08 eV, counted as 6.2 sites/nm² (in place of one Rh, 0.1 Å from site 1, with like sites only 2.37 Å apart, 10 neighbours at 2.43–3.01 Å and the next at 3.63)\n    -0.79 eV, counted as 6.2 sites/nm² (in place of one Rh, 0.1 Å from site 2, 12 neighbours at 2.75–2.95 Å and the next at 3.80)\n  Σ9(221) tilt, clean 1.19 J/m² at 0 K:\n    -0.59 eV, counted as 9.2 sites/nm² (in place of one Rh, 0.1 Å from site 2, with like sites only 2.69 Å apart, 10 neighbours at 2.52–2.90 Å and the next at 3.28)\n    -0.58 eV, counted as 9.2 sites/nm² (in place of one Rh, 0.0 Å from site 1, with like sites only 2.69 Å apart, 10 neighbours at 2.54–2.73 Å and the next at 3.68)\n    -0.31 eV, counted as 9.2 sites/nm² (in place of one Rh, 0.1 Å from site 4, with like sites only 2.69 Å apart, 11 neighbours at 2.66–2.80 Å and the next at 3.69)\n  Σ5(100) twist, clean 1.22 J/m² at 0 K:\n    -0.88 eV, counted as 22.2 sites/nm² (in place of one Rh, 0.1 Å from site 1, with like sites only 2.46 Å apart, 10 neighbours at 2.50–2.82 Å and the next at 3.48)\n    -0.65 eV, counted as 5.5 sites/nm² (in place of one Rh, 0.0 Å from site 2, 12 neighbours at 2.78–2.88 Å and the next at 3.79)\nTo the three boundaries together, at 700 K and a quarter of a monolayer, the free energy of segregation is -0.92 eV. It would be -0.95 without the vibrations and thermal expansion, which are the learned potential's, on the structures that it relaxed.\nThe isotherm gives every solute a lone atom's energy, even on neighbouring sites. If only every second one could fill where like sites are marked as close, and no site but those listed, the free energy would be -0.86 eV.", "cells": [{"cell": "clean grain", "k_mesh": [6, 6, 6], "energy_eV": -692849.3279165209, "stress_GPa": [[-0.2297, 0.0, -0.0], [0.0, -0.2297, 0.0], [-0.0, 0.0, -0.2297]], "total_site_moment_bohr_magnetons": 0.0, "start_made_by": "the ideal lattice", "start_angstrom": {"symbols": ["Rh", "Rh", "Rh", "Rh", "Rh", "Rh", "Rh", "Rh", "Rh", "Rh", "Rh", "Rh", "Rh", "Rh", "Rh", "Rh", "Rh", "Rh", "Rh", "Rh", "Rh", "Rh", "Rh", "Rh", "Rh", "Rh", "Rh", "Rh", "Rh", "Rh", "Rh", "Rh", "Rh", "Rh", "Rh", "Rh", "Rh", "Rh", "Rh", "Rh", "Rh", "Rh", "Rh", "Rh", "Rh", "Rh", "Rh", "Rh", "Rh", "Rh", "Rh", "Rh", "Rh", "Rh", "Rh", "Rh", "Rh", "Rh", "Rh", "Rh", "Rh", "Rh", "Rh", "Rh", "Rh", "Rh", "Rh", "Rh", "Rh", "Rh", "Rh", "Rh", "Rh", "Rh", "Rh", "Rh", "Rh", "Rh", "Rh", "Rh", "Rh", "Rh", "Rh", "Rh", "Rh", "Rh", "Rh", "Rh", "Rh", "Rh", "Rh", "Rh", "Rh", "Rh", "Rh", "Rh", "Rh", "Rh", "Rh", "Rh", "Rh", "Rh", "Rh", "Rh", "Rh", "Rh", "Rh", "Rh"], "cell": [[11.3991, 0.0, 0.0], [0.0, 11.3991, 0.0], [0.0, 0.0, 11.3991]], "positions": [[0.0, 0.0, 0.0], [0.0, 1.89985, 1.89985], [1.89985, 0.0, 1.89985], [1.89985, 1.89985, 0.0], [0.0, 0.0, 3.7997], [0.0, 1.89985, 5.69955], [1.89985, 0.0, 5.69955], [1.89985, 1.89985, 3.7997], [0.0, 0.0, 7.5994], [0.0, 1.89985, 9.49925], [1.89985, 0.0, 9.49925], [1.89985, 1.89985, 7.5994], [0.0, 3.7997, 0.0], [0.0, 5.69955, 1.89985], [1.89985, 3.7997, 1.89985], [1.89985, 5.69955, 0.0], [0.0, 3.7997, 3.7997], [0.0, 5.69955, 5.69955], [1.89985, 3.7997, 5.69955], [1.89985, 5.69955, 3.7997], [0.0, 3.7997, 7.5994], [0.0, 5.69955, 9.49925], [1.89985, 3.7997, 9.49925], [1.89985, 5.69955, 7.5994], [0.0, 7.5994, 0.0], [0.0, 9.49925, 1.89985], [1.89985, 7.5994, 1.89985], [1.89985, 9.49925, 0.0], [0.0, 7.5994, 3.7997], [0.0, 9.49925, 5.69955], [1.89985, 7.5994, 5.69955], [1.89985, 9.49925, 3.7997], [0.0, 7.5994, 7.5994], [0.0, 9.49925, 9.49925], [1.89985, 7.5994, 9.49925], [1.89985, 9.49925, 7.5994], [3.7997, 0.0, 0.0], [3.7997, 1.89985, 1.89985], [5.69955, 0.0, 1.89985], [5.69955, 1.89985, 0.0], [3.7997, 0.0, 3.7997], [3.7997, 1.89985, 5.69955], [5.69955, 0.0, 5.69955], [5.69955, 1.89985, 3.7997], [3.7997, 0.0, 7.5994], [3.7997, 1.89985, 9.49925], [5.69955, 0.0, 9.49925], [5.69955, 1.89985, 7.5994], [3.7997, 3.7997, 0.0], [3.7997, 5.69955, 1.89985], [5.69955, 3.7997, 1.89985], [5.69955, 5.69955, 0.0], [3.7997, 3.7997, 3.7997], [3.7997, 5.69955, 5.69955], [5.69955, 3.7997, 5.69955], [5.69955, 5.69955, 3.7997], [3.7997, 3.7997, 7.5994], [3.7997, 5.69955, 9.49925], [5.69955, 3.7997, 9.49925], [5.69955, 5.69955, 7.5994], [3.7997, 7.5994, 0.0], [3.7997, 9.49925, 1.89985], [5.69955, 7.5994, 1.89985], [5.69955, 9.49925, 0.0], [3.7997, 7.5994, 3.7997], [3.7997, 9.49925, 5.69955], [5.69955, 7.5994, 5.69955], [5.69955, 9.49925, 3.7997], [3.7997, 7.5994, 7.5994], [3.7997, 9.49925, 9.49925], [5.69955, 7.5994, 9.49925], [5.69955, 9.49925, 7.5994], [7.5994, 0.0, 0.0], [7.5994, 1.89985, 1.89985], [9.49925, 0.0, 1.89985], [9.49925, 1.89985, 0.0], [7.5994, 0.0, 3.7997], [7.5994, 1.89985, 5.69955], [9.49925, 0.0, 5.69955], [9.49925, 1.89985, 3.7997], [7.5994, 0.0, 7.5994], [7.5994, 1.89985, 9.49925], [9.49925, 0.0, 9.49925], [9.49925, 1.89985, 7.5994], [7.5994, 3.7997, 0.0], [7.5994, 5.69955, 1.89985], [9.49925, 3.7997, 1.89985], [9.49925, 5.69955, 0.0], [7.5994, 3.7997, 3.7997], [7.5994, 5.69955, 5.69955], [9.49925, 3.7997, 5.69955], [9.49925, 5.69955, 3.7997], [7.5994, 3.7997, 7.5994], [7.5994, 5.69955, 9.49925], [9.49925, 3.7997, 9.49925], [9.49925, 5.69955, 7.5994], [7.5994, 7.5994, 0.0], [7.5994, 9.49925, 1.89985], [9.49925, 7.5994, 1.89985], [9.49925, 9.49925, 0.0], [7.5994, 7.5994, 3.7997], [7.5994, 9.49925, 5.69955], [9.49925, 7.5994, 5.69955], [9.49925, 9.49925, 3.7997], [7.5994, 7.5994, 7.5994], [7.5994, 9.49925, 9.49925], [9.49925, 7.5994, 9.49925], [9.49925, 9.49925, 7.5994]]}, "relaxed_by_dft_angstrom": {"symbols": ["Rh", "Rh", "Rh", "Rh", "Rh", "Rh", "Rh", "Rh", "Rh", "Rh", "Rh", "Rh", "Rh", "Rh", "Rh", "Rh", "Rh", "Rh", "Rh", "Rh", "Rh", "Rh", "Rh", "Rh", "Rh", "Rh", "Rh", "Rh", "Rh", "Rh", "Rh", "Rh", "Rh", "Rh", "Rh", "Rh", "Rh", "Rh", "Rh", "Rh", "Rh", "Rh", "Rh", "Rh", "Rh", "Rh", "Rh", "Rh", "Rh", "Rh", "Rh", "Rh", "Rh", "Rh", "Rh", "Rh", "Rh", "Rh", "Rh", "Rh", "Rh", "Rh", "Rh", "Rh", "Rh", "Rh", "Rh", "Rh", "Rh", "Rh", "Rh", "Rh", "Rh", "Rh", "Rh", "Rh", "Rh", "Rh", "Rh", "Rh", "Rh", "Rh", "Rh", "Rh", "Rh", "Rh", "Rh", "Rh", "Rh", "Rh", "Rh", "Rh", "Rh", "Rh", "Rh", "Rh", "Rh", "Rh", "Rh", "Rh", "Rh", "Rh", "Rh", "Rh", "Rh", "Rh", "Rh", "Rh"], "cell": [[11.3991, 0.0, 0.0], [0.0, 11.3991, 0.0], [0.0, 0.0, 11.3991]], "positions": [[-0.0, -0.0, -0.0], [-0.0, 1.89985, 1.89985], [1.89985, -0.0, 1.89985], [1.89985, 1.89985, -0.0], [-0.0, -0.0, 3.7997], [-0.0, 1.89985, 5.69955], [1.89985, -0.0, 5.69955], [1.89985, 1.89985, 3.7997], [-0.0, -0.0, 7.5994], [-0.0, 1.89985, 9.49925], [1.89985, -0.0, 9.49925], [1.89985, 1.89985, 7.5994], [-0.0, 3.7997, -0.0], [-0.0, 5.69955, 1.89985], [1.89985, 3.7997, 1.89985], [1.89985, 5.69955, -0.0], [-0.0, 3.7997, 3.7997], [-0.0, 5.69955, 5.69955], [1.89985, 3.7997, 5.69955], [1.89985, 5.69955, 3.7997], [-0.0, 3.7997, 7.5994], [-0.0, 5.69955, 9.49925], [1.89985, 3.7997, 9.49925], [1.89985, 5.69955, 7.5994], [-0.0, 7.5994, -0.0], [-0.0, 9.49925, 1.89985], [1.89985, 7.5994, 1.89985], [1.89985, 9.49925, -0.0], [-0.0, 7.5994, 3.7997], [-0.0, 9.49925, 5.69955], [1.89985, 7.5994, 5.69955], [1.89985, 9.49925, 3.7997], [-0.0, 7.5994, 7.5994], [-0.0, 9.49925, 9.49925], [1.89985, 7.5994, 9.49925], [1.89985, 9.49925, 7.5994], [3.7997, -0.0, -0.0], [3.7997, 1.89985, 1.89985], [5.69955, -0.0, 1.89985], [5.69955, 1.89985, -0.0], [3.7997, -0.0, 3.7997], [3.7997, 1.89985, 5.69955], [5.69955, -0.0, 5.69955], [5.69955, 1.89985, 3.7997], [3.7997, -0.0, 7.5994], [3.7997, 1.89985, 9.49925], [5.69955, -0.0, 9.49925], [5.69955, 1.89985, 7.5994], [3.7997, 3.7997, -0.0], [3.7997, 5.69955, 1.89985], [5.69955, 3.7997, 1.89985], [5.69955, 5.69955, -0.0], [3.7997, 3.7997, 3.7997], [3.7997, 5.69955, 5.69955], [5.69955, 3.7997, 5.69955], [5.69955, 5.69955, 3.7997], [3.7997, 3.7997, 7.5994], [3.7997, 5.69955, 9.49925], [5.69955, 3.7997, 9.49925], [5.69955, 5.69955, 7.5994], [3.7997, 7.5994, -0.0], [3.7997, 9.49925, 1.89985], [5.69955, 7.5994, 1.89985], [5.69955, 9.49925, -0.0], [3.7997, 7.5994, 3.7997], [3.7997, 9.49925, 5.69955], [5.69955, 7.5994, 5.69955], [5.69955, 9.49925, 3.7997], [3.7997, 7.5994, 7.5994], [3.7997, 9.49925, 9.49925], [5.69955, 7.5994, 9.49925], [5.69955, 9.49925, 7.5994], [7.5994, -0.0, -0.0], [7.5994, 1.89985, 1.89985], [9.49925, -0.0, 1.89985], [9.49925, 1.89985, -0.0], [7.5994, -0.0, 3.7997], [7.5994, 1.89985, 5.69955], [9.49925, -0.0, 5.69955], [9.49925, 1.89985, 3.7997], [7.5994, -0.0, 7.5994], [7.5994, 1.89985, 9.49925], [9.49925, -0.0, 9.49925], [9.49925, 1.89985, 7.5994], [7.5994, 3.7997, -0.0], [7.5994, 5.69955, 1.89985], [9.49925, 3.7997, 1.89985], [9.49925, 5.69955, -0.0], [7.5994, 3.7997, 3.7997], [7.5994, 5.69955, 5.69955], [9.49925, 3.7997, 5.69955], [9.49925, 5.69955, 3.7997], [7.5994, 3.7997, 7.5994], [7.5994, 5.69955, 9.49925], [9.49925, 3.7997, 9.49925], [9.49925, 5.69955, 7.5994], [7.5994, 7.5994, -0.0], [7.5994, 9.49925, 1.89985], [9.49925, 7.5994, 1.89985], [9.49925, 9.49925, -0.0], [7.5994, 7.5994, 3.7997], [7.5994, 9.49925, 5.69955], [9.49925, 7.5994, 5.69955], [9.49925, 9.49925, 3.7997], [7.5994, 7.5994, 7.5994], [7.5994, 9.49925, 9.49925], [9.49925, 7.5994, 9.49925], [9.49925, 9.49925, 7.5994]]}}, {"cell": "grain with one Te", "site": "in place of one Rh, 12 neighbours at 2.73 Å and the next at 3.81", "energy_from_the_grain_eV": 0.0, "k_mesh": [6, 6, 6], "energy_eV": -693428.560662183, "stress_GPa": [[-1.3919, 0.0, 0.0], [0.0, -1.3919, -0.0], [0.0, -0.0, -1.3919]], "total_site_moment_bohr_magnetons": 0.0, "start_made_by": "relaxation in the learned potential PET-OMat", "start_angstrom": {"symbols": ["Te", "Rh", "Rh", "Rh", "Rh", "Rh", "Rh", "Rh", "Rh", "Rh", "Rh", "Rh", "Rh", "Rh", "Rh", "Rh", "Rh", "Rh", "Rh", "Rh", "Rh", "Rh", "Rh", "Rh", "Rh", "Rh", "Rh", "Rh", "Rh", "Rh", "Rh", "Rh", "Rh", "Rh", "Rh", "Rh", "Rh", "Rh", "Rh", "Rh", "Rh", "Rh", "Rh", "Rh", "Rh", "Rh", "Rh", "Rh", "Rh", "Rh", "Rh", "Rh", "Rh", "Rh", "Rh", "Rh", "Rh", "Rh", "Rh", "Rh", "Rh", "Rh", "Rh", "Rh", "Rh", "Rh", "Rh", "Rh", "Rh", "Rh", "Rh", "Rh", "Rh", "Rh", "Rh", "Rh", "Rh", "Rh", "Rh", "Rh", "Rh", "Rh", "Rh", "Rh", "Rh", "Rh", "Rh", "Rh", "Rh", "Rh", "Rh", "Rh", "Rh", "Rh", "Rh", "Rh", "Rh", "Rh", "Rh", "Rh", "Rh", "Rh", "Rh", "Rh", "Rh", "Rh", "Rh", "Rh"], "cell": [[11.3991, 0.0, 0.0], [0.0, 11.3991, 0.0], [0.0, 0.0, 11.3991]], "positions": [[0.001141, 0.002503, 0.005775], [0.001141, 1.934365, 1.937637], [1.933004, 0.002503, 1.937637], [1.933004, 1.934365, 0.005775], [0.001141, 0.002503, 3.813498], [0.001141, 1.905, 5.705325], [1.903638, 0.002503, 5.705325], [1.905699, 1.907061, 3.812638], [0.001141, 0.002503, 7.597152], [0.001141, 1.934365, 9.473013], [1.933004, 0.002503, 9.473013], [1.905699, 1.907061, 7.598013], [0.001141, 3.810226, 0.005775], [0.001141, 5.702053, 1.908272], [1.905699, 3.809366, 1.910332], [1.903638, 5.702053, 0.005775], [0.001141, 3.816537, 3.819809], [0.001141, 5.702053, 5.705325], [1.905725, 3.803749, 5.705325], [1.905725, 5.702053, 3.807021], [0.001141, 3.816537, 7.590841], [0.001141, 5.702053, 9.502378], [1.905699, 3.809366, 9.500318], [1.905725, 5.702053, 7.603629], [0.001141, 7.59388, 0.005775], [0.001141, 9.469741, 1.937637], [1.905699, 7.594741, 1.910332], [1.933004, 9.469741, 0.005775], [0.001141, 7.587569, 3.819809], [0.001141, 9.499106, 5.705325], [1.905725, 7.600357, 5.705325], [1.905699, 9.497046, 3.812638], [0.001141, 7.587569, 7.590841], [0.001141, 9.469741, 9.473013], [1.905699, 7.594741, 9.500318], [1.905699, 9.497046, 7.598013], [3.808865, 0.002503, 0.005775], [3.808004, 1.907061, 1.910332], [5.700691, 0.002503, 1.908272], [5.700691, 1.905, 0.005775], [3.815175, 0.002503, 3.819809], [3.802388, 1.907087, 5.705325], [5.700691, 0.002503, 5.705325], [5.700691, 1.907087, 3.807021], [3.815175, 0.002503, 7.590841], [3.808004, 1.907061, 9.500318], [5.700691, 0.002503, 9.502378], [5.700691, 1.907087, 7.603629], [3.815175, 3.816537, 0.005775], [3.802388, 5.702053, 1.910358], [5.700691, 3.803749, 1.910358], [5.700691, 5.702053, 0.005775], [3.801948, 3.80331, 3.806582], [3.802704, 5.702053, 5.705325], [5.700691, 3.804066, 5.705325], [5.700691, 5.702053, 3.807338], [3.801948, 3.80331, 7.604069], [3.802388, 5.702053, 9.500292], [5.700691, 3.803749, 9.500292], [5.700691, 5.702053, 7.603312], [3.815175, 7.587569, 0.005775], [3.808004, 9.497046, 1.910332], [5.700691, 7.600357, 1.910358], [5.700691, 9.499106, 0.005775], [3.801948, 7.600797, 3.806582], [3.802388, 9.49702, 5.705325], [5.700691, 7.60004, 5.705325], [5.700691, 9.49702, 3.807021], [3.801948, 7.600797, 7.604069], [3.808004, 9.497046, 9.500318], [5.700691, 7.600357, 9.500292], [5.700691, 9.49702, 7.603629], [7.592518, 0.002503, 0.005775], [7.593379, 1.907061, 1.910332], [9.468379, 0.002503, 1.937637], [9.468379, 1.934365, 0.005775], [7.586208, 0.002503, 3.819809], [7.598995, 1.907087, 5.705325], [9.497745, 0.002503, 5.705325], [9.495684, 1.907061, 3.812638], [7.586208, 0.002503, 7.590841], [7.593379, 1.907061, 9.500318], [9.468379, 0.002503, 9.473013], [9.495684, 1.907061, 7.598013], [7.586208, 3.816537, 0.005775], [7.598995, 5.702053, 1.910358], [9.495684, 3.809366, 1.910332], [9.497745, 5.702053, 0.005775], [7.599435, 3.80331, 3.806582], [7.598678, 5.702053, 5.705325], [9.495658, 3.803749, 5.705325], [9.495658, 5.702053, 3.807021], [7.599435, 3.80331, 7.604069], [7.598995, 5.702053, 9.500292], [9.495684, 3.809366, 9.500318], [9.495658, 5.702053, 7.603629], [7.586208, 7.587569, 0.005775], [7.593379, 9.497046, 1.910332], [9.495684, 7.594741, 1.910332], [9.468379, 9.469741, 0.005775], [7.599435, 7.600797, 3.806582], [7.598995, 9.49702, 5.705325], [9.495658, 7.600357, 5.705325], [9.495684, 9.497046, 3.812638], [7.599435, 7.600797, 7.604069], [7.593379, 9.497046, 9.500318], [9.495684, 7.594741, 9.500318], [9.495684, 9.497046, 7.598013]]}, "relaxed_by_dft_angstrom": {"symbols": ["Te", "Rh", "Rh", "Rh", "Rh", "Rh", "Rh", "Rh", "Rh", "Rh", "Rh", "Rh", "Rh", "Rh", "Rh", "Rh", "Rh", "Rh", "Rh", "Rh", "Rh", "Rh", "Rh", "Rh", "Rh", "Rh", "Rh", "Rh", "Rh", "Rh", "Rh", "Rh", "Rh", "Rh", "Rh", "Rh", "Rh", "Rh", "Rh", "Rh", "Rh", "Rh", "Rh", "Rh", "Rh", "Rh", "Rh", "Rh", "Rh", "Rh", "Rh", "Rh", "Rh", "Rh", "Rh", "Rh", "Rh", "Rh", "Rh", "Rh", "Rh", "Rh", "Rh", "Rh", "Rh", "Rh", "Rh", "Rh", "Rh", "Rh", "Rh", "Rh", "Rh", "Rh", "Rh", "Rh", "Rh", "Rh", "Rh", "Rh", "Rh", "Rh", "Rh", "Rh", "Rh", "Rh", "Rh", "Rh", "Rh", "Rh", "Rh", "Rh", "Rh", "Rh", "Rh", "Rh", "Rh", "Rh", "Rh", "Rh", "Rh", "Rh", "Rh", "Rh", "Rh", "Rh", "Rh", "Rh"], "cell": [[11.3991, 0.0, 0.0], [0.0, 11.3991, 0.0], [0.0, 0.0, 11.3991]], "positions": [[0.001141, 0.002503, 0.005775], [0.001141, 1.934365, 1.937637], [1.933003, 0.002503, 1.937637], [1.933003, 1.934365, 0.005775], [0.001141, 0.002503, 3.813498], [0.001141, 1.905, 5.705325], [1.903638, 0.002503, 5.705325], [1.905699, 1.907061, 3.812638], [0.001141, 0.002503, 7.597152], [0.001141, 1.934365, 9.473013], [1.933003, 0.002503, 9.473013], [1.905699, 1.907061, 7.598013], [0.001141, 3.810226, 0.005775], [0.001141, 5.702053, 1.908272], [1.905699, 3.809366, 1.910332], [1.903638, 5.702053, 0.005775], [0.001141, 3.816537, 3.819809], [0.001141, 5.702053, 5.705325], [1.905725, 3.803749, 5.705325], [1.905725, 5.702053, 3.807021], [0.001141, 3.816537, 7.590841], [0.001141, 5.702053, 9.502378], [1.905699, 3.809366, 9.500318], [1.905725, 5.702053, 7.603629], [0.001141, 7.59388, 0.005775], [0.001141, 9.469741, 1.937637], [1.905699, 7.594741, 1.910332], [1.933003, 9.469741, 0.005775], [0.001141, 7.587569, 3.819809], [0.001141, 9.499106, 5.705325], [1.905725, 7.600357, 5.705325], [1.905699, 9.497046, 3.812638], [0.001141, 7.587569, 7.590841], [0.001141, 9.469741, 9.473013], [1.905699, 7.594741, 9.500318], [1.905699, 9.497046, 7.598013], [3.808864, 0.002503, 0.005775], [3.808004, 1.907061, 1.910332], [5.700691, 0.002503, 1.908272], [5.700691, 1.905, 0.005775], [3.815175, 0.002503, 3.819809], [3.802387, 1.907087, 5.705325], [5.700691, 0.002503, 5.705325], [5.700691, 1.907087, 3.807021], [3.815175, 0.002503, 7.590841], [3.808004, 1.907061, 9.500318], [5.700691, 0.002503, 9.502378], [5.700691, 1.907087, 7.603629], [3.815175, 3.816537, 0.005775], [3.802387, 5.702053, 1.910358], [5.700691, 3.803749, 1.910358], [5.700691, 5.702053, 0.005775], [3.801948, 3.80331, 3.806582], [3.802704, 5.702053, 5.705325], [5.700691, 3.804066, 5.705325], [5.700691, 5.702053, 3.807338], [3.801948, 3.80331, 7.604069], [3.802387, 5.702053, 9.500292], [5.700691, 3.803749, 9.500292], [5.700691, 5.702053, 7.603312], [3.815175, 7.587569, 0.005775], [3.808004, 9.497046, 1.910332], [5.700691, 7.600357, 1.910358], [5.700691, 9.499106, 0.005775], [3.801948, 7.600797, 3.806582], [3.802387, 9.49702, 5.705325], [5.700691, 7.60004, 5.705325], [5.700691, 9.49702, 3.807021], [3.801948, 7.600797, 7.604069], [3.808004, 9.497046, 9.500318], [5.700691, 7.600357, 9.500292], [5.700691, 9.49702, 7.603629], [7.592518, 0.002503, 0.005775], [7.593379, 1.907061, 1.910332], [9.468379, 0.002503, 1.937637], [9.468379, 1.934365, 0.005775], [7.586207, 0.002503, 3.819809], [7.598995, 1.907087, 5.705325], [9.497744, 0.002503, 5.705325], [9.495684, 1.907061, 3.812638], [7.586207, 0.002503, 7.590841], [7.593379, 1.907061, 9.500318], [9.468379, 0.002503, 9.473013], [9.495684, 1.907061, 7.598013], [7.586207, 3.816537, 0.005775], [7.598995, 5.702053, 1.910358], [9.495684, 3.809366, 1.910332], [9.497744, 5.702053, 0.005775], [7.599435, 3.80331, 3.806582], [7.598678, 5.702053, 5.705325], [9.495658, 3.803749, 5.705325], [9.495658, 5.702053, 3.807021], [7.599435, 3.80331, 7.604069], [7.598995, 5.702053, 9.500292], [9.495684, 3.809366, 9.500318], [9.495658, 5.702053, 7.603629], [7.586207, 7.587569, 0.005775], [7.593379, 9.497046, 1.910332], [9.495684, 7.594741, 1.910332], [9.468379, 9.469741, 0.005775], [7.599435, 7.600797, 3.806582], [7.598995, 9.49702, 5.705325], [9.495658, 7.600357, 5.705325], [9.495684, 9.497046, 3.812638], [7.599435, 7.600797, 7.604069], [7.593379, 9.497046, 9.500318], [9.495684, 7.594741, 9.500318], [9.495684, 9.497046, 7.598013]]}}, {"cell": "clean Σ5(210) tilt boundary", "k_mesh": [4, 4, 2], "energy_eV": -564531.9694971903, "stress_GPa": [[2.7026, -0.0021, 0.0071], [-0.0021, 3.1722, 0.1587], [0.0071, 0.1587, -0.5658]], "total_site_moment_bohr_magnetons": 0.0, "start_made_by": "relaxation in the learned potential PET-OMat", "start_angstrom": {"symbols": ["Rh", "Rh", "Rh", "Rh", "Rh", "Rh", "Rh", "Rh", "Rh", "Rh", "Rh", "Rh", "Rh", "Rh", "Rh", "Rh", "Rh", "Rh", "Rh", "Rh", "Rh", "Rh", "Rh", "Rh", "Rh", "Rh", "Rh", "Rh", "Rh", "Rh", "Rh", "Rh", "Rh", "Rh", "Rh", "Rh", "Rh", "Rh", "Rh", "Rh", "Rh", "Rh", "Rh", "Rh", "Rh", "Rh", "Rh", "Rh", "Rh", "Rh", "Rh", "Rh", "Rh", "Rh", "Rh", "Rh", "Rh", "Rh", "Rh", "Rh", "Rh", "Rh", "Rh", "Rh", "Rh", "Rh", "Rh", "Rh", "Rh", "Rh", "Rh", "Rh", "Rh", "Rh", "Rh", "Rh", "Rh", "Rh", "Rh", "Rh", "Rh", "Rh", "Rh", "Rh", "Rh", "Rh", "Rh", "Rh"], "cell": [[7.5994, 0.0, 0.0], [0.0, 8.496387, -0.0], [1.89985, 0.849639, 19.427952]], "positions": [[7.596911, 0.836506, 15.005157], [1.896369, 2.531126, 16.192965], [7.596736, 4.255372, 16.850908], [7.596202, 1.684321, 17.705224], [1.896916, 3.423591, 18.623136], [9.496201, 0.852896, 19.439225], [1.896686, 1.680757, 0.827361], [3.796801, 3.420027, 1.745274], [3.796267, 0.848975, 2.59959], [1.897233, 2.573221, 3.257532], [1.896242, 8.516035, 4.44534], [1.897138, 2.530826, 13.818688], [3.796963, 4.25387, 13.189652], [7.596602, 1.695828, 12.287103], [1.897002, 3.428411, 11.379844], [1.896753, 0.853775, 10.612865], [7.596351, 2.552174, 9.725249], [1.896849, 4.250572, 8.837632], [1.896601, 1.675936, 8.070653], [3.7964, 3.408519, 7.163394], [7.59604, 0.850477, 6.260846], [1.896464, 2.573521, 5.631809], [1.897361, 5.0847, 15.005157], [3.796219, 6.77932, 16.192965], [1.897186, 8.503566, 16.850908], [1.896652, 5.932514, 17.705224], [3.796766, 7.671784, 18.623136], [3.796651, 5.10109, 19.439225], [3.796536, 5.928951, 0.827361], [5.696651, 7.668221, 1.745274], [5.696117, 5.097169, 2.59959], [3.797083, 6.821415, 3.257532], [3.796092, 4.267841, 4.44534], [3.796988, 6.77902, 13.818688], [5.696813, 8.502064, 13.189652], [1.897052, 5.944022, 12.287103], [3.796852, 7.676605, 11.379844], [3.796603, 5.101969, 10.612865], [1.896801, 6.800368, 9.725249], [3.796699, 8.498766, 8.837632], [3.796451, 5.92413, 8.070653], [5.69625, 7.656713, 7.163394], [1.89649, 5.098671, 6.260846], [3.796314, 6.821715, 5.631809], [3.797211, 0.836506, 15.005157], [5.696069, 2.531126, 16.192965], [3.797036, 4.255372, 16.850908], [3.796502, 1.684321, 17.705224], [5.696616, 3.423591, 18.623136], [5.696501, 0.852896, 19.439225], [5.696386, 1.680757, 0.827361], [7.596501, 3.420027, 1.745274], [7.595967, 0.848975, 2.59959], [5.696933, 2.573221, 3.257532], [5.695942, 8.516035, 4.44534], [5.696838, 2.530826, 13.818688], [7.596663, 4.25387, 13.189652], [3.796902, 1.695828, 12.287103], [5.696702, 3.428411, 11.379844], [5.696453, 0.853775, 10.612865], [3.796651, 2.552174, 9.725249], [5.696549, 4.250572, 8.837632], [5.696301, 1.675936, 8.070653], [7.5961, 3.408519, 7.163394], [3.79634, 0.850477, 6.260846], [5.696164, 2.573521, 5.631809], [5.697061, 5.0847, 15.005157], [7.595919, 6.77932, 16.192965], [5.696886, 8.503566, 16.850908], [5.696352, 5.932514, 17.705224], [7.596466, 7.671784, 18.623136], [7.596351, 5.10109, 19.439225], [7.596236, 5.928951, 0.827361], [1.896951, 7.668221, 1.745274], [1.896417, 5.097169, 2.59959], [7.596783, 6.821415, 3.257532], [7.595792, 4.267841, 4.44534], [7.596688, 6.77902, 13.818688], [1.897113, 8.502064, 13.189652], [5.696752, 5.944022, 12.287103], [7.596552, 7.676605, 11.379844], [7.596303, 5.101969, 10.612865], [5.696501, 6.800368, 9.725249], [7.596399, 8.498766, 8.837632], [7.596151, 5.92413, 8.070653], [1.89655, 7.656713, 7.163394], [5.69619, 5.098671, 6.260846], [7.596014, 6.821715, 5.631809]]}, "relaxed_by_dft_angstrom": {"symbols": ["Rh", "Rh", "Rh", "Rh", "Rh", "Rh", "Rh", "Rh", "Rh", "Rh", "Rh", "Rh", "Rh", "Rh", "Rh", "Rh", "Rh", "Rh", "Rh", "Rh", "Rh", "Rh", "Rh", "Rh", "Rh", "Rh", "Rh", "Rh", "Rh", "Rh", "Rh", "Rh", "Rh", "Rh", "Rh", "Rh", "Rh", "Rh", "Rh", "Rh", "Rh", "Rh", "Rh", "Rh", "Rh", "Rh", "Rh", "Rh", "Rh", "Rh", "Rh", "Rh", "Rh", "Rh", "Rh", "Rh", "Rh", "Rh", "Rh", "Rh", "Rh", "Rh", "Rh", "Rh", "Rh", "Rh", "Rh", "Rh", "Rh", "Rh", "Rh", "Rh", "Rh", "Rh", "Rh", "Rh", "Rh", "Rh", "Rh", "Rh", "Rh", "Rh", "Rh", "Rh", "Rh", "Rh", "Rh", "Rh"], "cell": [[7.5994, 0.0, 0.0], [0.0, 8.496387, 0.0], [1.89985, 0.849639, 19.427952]], "positions": [[7.595962, 0.841296, 15.005958], [1.896758, 2.525566, 16.189626], [7.596158, 4.248913, 16.848943], [7.596286, 1.689015, 17.716174], [1.896842, 3.413995, 18.619415], [9.496201, 0.852897, 19.439225], [1.896761, 1.690352, 0.831082], [3.796716, 3.415333, 1.734323], [3.796845, 0.855435, 2.601555], [1.896845, 2.578782, 3.260871], [1.89719, 8.511245, 4.444539], [1.896626, 2.529513, 13.820144], [3.796508, 4.249525, 13.188499], [7.596105, 1.703137, 12.272318], [1.896562, 3.425291, 11.381947], [1.896592, 0.853884, 10.609467], [7.596351, 2.552174, 9.725249], [1.89701, 4.250464, 8.84103], [1.89704, 1.679057, 8.068551], [3.796898, 3.40121, 7.178179], [7.596494, 0.854823, 6.261998], [1.896976, 2.574835, 5.630353], [1.896412, 5.08949, 15.005958], [3.796608, 6.773759, 16.189626], [1.896608, 8.497106, 16.848943], [1.896736, 5.937208, 17.716174], [3.796692, 7.662189, 18.619415], [3.796651, 5.10109, 19.439225], [3.796611, 5.938546, 0.831082], [5.696566, 7.663527, 1.734323], [5.696695, 5.103628, 2.601555], [3.796695, 6.826975, 3.260871], [3.79704, 4.263051, 4.444539], [3.796476, 6.777706, 13.820144], [5.696358, 8.497718, 13.188499], [1.896555, 5.951331, 12.272318], [3.796412, 7.673484, 11.381947], [3.796442, 5.102077, 10.609467], [1.896801, 6.800367, 9.725249], [3.79686, 8.498657, 8.84103], [3.79689, 5.92725, 8.068551], [5.696748, 7.649404, 7.178179], [1.896944, 5.103017, 6.261998], [3.796826, 6.823028, 5.630353], [3.796262, 0.841296, 15.005958], [5.696458, 2.525566, 16.189626], [3.796458, 4.248913, 16.848943], [3.796586, 1.689015, 17.716174], [5.696542, 3.413995, 18.619415], [5.696501, 0.852897, 19.439225], [5.696461, 1.690352, 0.831082], [7.596416, 3.415333, 1.734323], [7.596545, 0.855435, 2.601555], [5.696545, 2.578782, 3.260871], [5.69689, 8.511245, 4.444539], [5.696326, 2.529513, 13.820144], [7.596208, 4.249525, 13.188499], [3.796405, 1.703137, 12.272318], [5.696262, 3.425291, 11.381947], [5.696292, 0.853884, 10.609467], [3.796651, 2.552174, 9.725249], [5.69671, 4.250464, 8.84103], [5.69674, 1.679057, 8.068551], [7.596598, 3.40121, 7.178179], [3.796794, 0.854823, 6.261998], [5.696676, 2.574835, 5.630353], [5.696112, 5.08949, 15.005958], [7.596308, 6.773759, 16.189626], [5.696308, 8.497106, 16.848943], [5.696436, 5.937208, 17.716174], [7.596392, 7.662189, 18.619415], [7.596351, 5.10109, 19.439225], [7.596311, 5.938546, 0.831082], [1.896866, 7.663527, 1.734323], [1.896995, 5.103628, 2.601555], [7.596395, 6.826975, 3.260871], [7.59674, 4.263051, 4.444539], [7.596176, 6.777706, 13.820144], [1.896658, 8.497718, 13.188499], [5.696255, 5.951331, 12.272318], [7.596112, 7.673484, 11.381947], [7.596142, 5.102077, 10.609467], [5.696501, 6.800367, 9.725249], [7.59656, 8.498657, 8.84103], [7.59659, 5.92725, 8.068551], [1.897048, 7.649404, 7.178179], [5.696644, 5.103017, 6.261998], [7.596526, 6.823028, 5.630353]]}}, {"cell": "Σ5(210) tilt boundary with one Te", "site": "in place of one Rh, 0.1 Å from site 1, with like sites only 2.37 Å apart, 10 neighbours at 2.43–3.00 Å and the next at 3.65", "energy_from_the_grain_eV": -1.118, "k_mesh": [4, 4, 2], "energy_eV": -565112.3290640814, "stress_GPa": [[1.4048, 0.0028, -0.0026], [0.0028, 1.7716, -0.0418], [-0.0026, -0.0418, -1.7075]], "total_site_moment_bohr_magnetons": 0.0, "start_made_by": "relaxation in the learned potential PET-OMat", "start_angstrom": {"symbols": ["Rh", "Rh", "Rh", "Rh", "Rh", "Rh", "Rh", "Rh", "Rh", "Rh", "Rh", "Rh", "Rh", "Rh", "Rh", "Rh", "Rh", "Rh", "Rh", "Rh", "Rh", "Rh", "Rh", "Rh", "Rh", "Rh", "Rh", "Rh", "Rh", "Rh", "Rh", "Rh", "Rh", "Rh", "Rh", "Rh", "Rh", "Rh", "Rh", "Rh", "Rh", "Rh", "Rh", "Rh", "Rh", "Rh", "Rh", "Rh", "Rh", "Rh", "Rh", "Rh", "Rh", "Rh", "Rh", "Rh", "Rh", "Rh", "Rh", "Rh", "Rh", "Rh", "Rh", "Rh", "Rh", "Rh", "Rh", "Rh", "Rh", "Rh", "Rh", "Rh", "Rh", "Rh", "Rh", "Te", "Rh", "Rh", "Rh", "Rh", "Rh", "Rh", "Rh", "Rh", "Rh", "Rh", "Rh", "Rh"], "cell": [[7.5994, 0.0, 0.0], [0.0, 8.496387, 0.0], [1.89985, 0.849639, 19.427952]], "positions": [[7.600184, 0.839162, 15.014747], [1.897856, 2.463388, 16.194683], [7.593552, 4.197893, 16.832547], [7.595456, 1.632908, 17.716572], [1.897907, 3.359915, 18.61498], [9.496945, 0.800824, 19.442596], [1.895913, 1.642607, 0.825944], [3.798031, 3.3191, 1.694659], [3.797664, 0.809878, 2.606262], [1.907169, 2.512087, 3.268362], [1.944651, 8.575012, 4.507489], [1.896152, 2.57736, 13.827851], [3.794838, 4.288176, 13.195045], [7.595784, 1.7456, 12.282591], [1.895212, 3.475024, 11.389964], [1.895648, 0.905298, 10.618901], [7.595384, 2.602941, 9.740807], [1.894635, 4.305219, 8.856297], [1.895362, 1.736749, 8.081716], [3.796516, 3.45355, 7.19987], [7.595746, 0.92014, 6.292269], [1.901075, 2.641688, 5.649404], [1.896212, 5.084049, 15.020835], [3.800011, 6.718441, 16.186419], [1.897784, 8.448607, 16.849482], [1.897716, 5.870579, 17.680054], [3.80219, 7.607618, 18.607392], [3.802461, 5.041243, 19.416805], [3.797397, 5.883293, 0.824391], [5.671138, 7.626463, 1.731915], [5.64117, 5.020872, 2.588266], [3.796902, 6.766605, 3.281338], [3.796279, 4.262104, 4.487847], [3.796545, 6.82679, 13.824014], [5.695503, 8.537579, 13.194686], [1.896022, 5.993611, 12.281703], [3.795742, 7.722948, 11.390661], [3.795325, 5.152366, 10.620268], [1.896357, 6.850662, 9.739713], [3.796059, 8.555935, 8.866053], [3.795991, 5.982433, 8.081242], [5.68487, 7.705807, 7.207851], [1.906613, 5.152302, 6.28862], [3.796137, 6.882011, 5.648453], [3.790876, 0.838635, 15.015312], [5.697531, 2.460663, 16.186953], [3.801114, 4.197981, 16.832632], [3.799783, 1.632887, 17.716691], [5.697447, 3.360321, 18.597848], [5.697542, 0.809827, 19.404798], [5.699393, 1.642402, 0.825766], [7.596958, 3.370534, 1.73092], [7.597442, 0.838612, 2.603483], [5.687561, 2.51213, 3.268253], [5.648176, 8.575105, 4.5067], [5.694858, 2.580773, 13.825056], [7.596385, 4.288811, 13.193192], [3.795749, 1.746035, 12.281074], [5.696011, 3.475666, 11.388312], [5.695477, 0.905546, 10.619558], [3.795526, 2.604781, 9.740877], [5.697393, 4.305479, 8.855791], [5.696672, 1.736772, 8.08186], [7.596222, 3.460496, 7.195559], [3.796144, 0.905479, 6.300442], [5.691064, 2.641565, 5.649284], [5.695568, 5.088052, 15.012288], [7.594965, 6.718201, 16.185749], [5.69744, 8.446881, 16.830867], [5.697701, 5.888093, 17.709847], [7.592401, 7.607615, 18.606852], [7.592355, 5.040913, 19.416627], [7.596802, 5.863561, 0.769133], [1.923806, 7.62686, 1.731525], [1.954415, 5.020261, 2.586644], [7.598077, 6.680528, 3.238937], [7.596284, 4.18645, 4.477368], [7.594408, 6.827888, 13.823424], [1.896027, 8.536329, 13.1926], [5.695953, 5.993645, 12.280432], [7.594946, 7.723933, 11.388013], [7.595692, 5.153924, 10.617191], [5.694718, 6.850616, 9.739529], [7.595519, 8.552449, 8.854386], [7.595802, 5.986909, 8.083363], [1.908129, 7.70522, 7.20837], [5.685554, 5.152307, 6.288626], [7.595445, 6.909448, 5.653311]]}, "relaxed_by_dft_angstrom": {"symbols": ["Rh", "Rh", "Rh", "Rh", "Rh", "Rh", "Rh", "Rh", "Rh", "Rh", "Rh", "Rh", "Rh", "Rh", "Rh", "Rh", "Rh", "Rh", "Rh", "Rh", "Rh", "Rh", "Rh", "Rh", "Rh", "Rh", "Rh", "Rh", "Rh", "Rh", "Rh", "Rh", "Rh", "Rh", "Rh", "Rh", "Rh", "Rh", "Rh", "Rh", "Rh", "Rh", "Rh", "Rh", "Rh", "Rh", "Rh", "Rh", "Rh", "Rh", "Rh", "Rh", "Rh", "Rh", "Rh", "Rh", "Rh", "Rh", "Rh", "Rh", "Rh", "Rh", "Rh", "Rh", "Rh", "Rh", "Rh", "Rh", "Rh", "Rh", "Rh", "Rh", "Rh", "Rh", "Rh", "Te", "Rh", "Rh", "Rh", "Rh", "Rh", "Rh", "Rh", "Rh", "Rh", "Rh", "Rh", "Rh"], "cell": [[7.5994, 0.0, 0.0], [0.0, 8.496387, 0.0], [1.89985, 0.849639, 19.427952]], "positions": [[7.602427, 0.834787, 15.014602], [1.897378, 2.451823, 16.196164], [7.594137, 4.189447, 16.831105], [7.59584, 1.625625, 17.712373], [1.897322, 3.35769, 18.610245], [9.496617, 0.793748, 19.443666], [1.895065, 1.637296, 0.823657], [3.796813, 3.326676, 1.710389], [3.797248, 0.803776, 2.605256], [1.910766, 2.507282, 3.27189], [1.9488, 8.573, 4.513039], [1.897007, 2.587284, 13.830829], [3.79675, 4.293436, 13.192432], [7.59569, 1.748743, 12.285911], [1.896146, 3.479828, 11.389724], [1.895763, 0.910011, 10.616728], [7.596036, 2.60691, 9.743403], [1.89499, 4.307946, 8.855644], [1.896684, 1.738298, 8.082252], [3.796298, 3.452994, 7.200374], [7.595897, 0.921315, 6.28818], [1.901579, 2.647269, 5.654263], [1.896298, 5.082642, 15.016523], [3.800237, 6.708384, 16.186992], [1.896847, 8.440737, 16.841906], [1.897487, 5.865655, 17.677695], [3.801605, 7.599449, 18.604643], [3.802839, 5.036939, 19.421104], [3.796976, 5.88186, 0.825452], [5.669643, 7.626099, 1.723344], [5.646474, 5.016994, 2.590793], [3.797456, 6.761099, 3.284067], [3.796717, 4.265583, 4.492371], [3.796167, 6.834385, 13.826334], [5.695352, 8.543955, 13.195559], [1.89607, 5.997569, 12.284115], [3.796295, 7.729733, 11.390225], [3.795739, 5.158158, 10.620193], [1.896701, 6.855029, 9.740204], [3.796375, 8.558034, 8.861279], [3.796475, 5.985015, 8.085447], [5.687369, 7.711256, 7.196291], [1.905046, 5.154011, 6.289523], [3.796007, 6.871636, 5.650818], [3.790725, 0.8338, 15.016973], [5.697278, 2.454988, 16.18801], [3.799325, 4.189813, 16.830484], [3.797993, 1.625717, 17.712399], [5.696796, 3.35661, 18.600466], [5.696715, 0.807826, 19.402316], [5.698746, 1.637464, 0.823541], [7.596873, 3.366207, 1.72554], [7.596689, 0.841911, 2.598605], [5.68318, 2.507532, 3.271898], [5.644585, 8.573166, 4.513386], [5.694417, 2.587485, 13.828921], [7.595393, 4.295045, 13.193191], [3.79615, 1.749116, 12.284164], [5.696102, 3.481016, 11.388337], [5.696505, 0.910151, 10.617507], [3.796137, 2.607489, 9.745091], [5.697744, 4.307823, 8.855731], [5.696426, 1.738416, 8.082518], [7.596213, 3.462738, 7.193506], [3.796566, 0.907651, 6.294149], [5.691358, 2.64713, 5.654285], [5.696508, 5.085373, 15.013964], [7.593703, 6.707666, 16.186713], [5.697236, 8.437823, 16.82928], [5.696703, 5.88006, 17.710586], [7.591974, 7.599576, 18.604503], [7.591061, 5.037063, 19.4208], [7.596584, 5.852544, 0.766997], [1.924603, 7.626045, 1.723769], [1.947971, 5.017314, 2.591886], [7.596506, 6.696761, 3.227663], [7.596228, 4.210325, 4.488792], [7.595534, 6.83647, 13.825295], [1.897118, 8.542923, 13.192855], [5.696098, 5.998399, 12.283104], [7.595756, 7.729923, 11.386763], [7.596317, 5.159178, 10.621437], [5.695485, 6.854206, 9.739901], [7.595776, 8.555113, 8.850626], [7.596017, 5.986288, 8.087087], [1.905116, 7.71093, 7.196144], [5.687688, 5.154408, 6.288681], [7.596112, 6.900539, 5.652135]]}}, {"cell": "Σ5(210) tilt boundary with one Te", "site": "in place of one Rh, 0.1 Å from site 1, with like sites only 2.37 Å apart, 10 neighbours at 2.43–3.01 Å and the next at 3.63", "energy_from_the_grain_eV": -1.078, "k_mesh": [4, 4, 2], "energy_eV": -565112.2884108318, "stress_GPa": [[1.3618, 0.0069, 0.0017], [0.0069, 1.7797, 0.2034], [0.0017, 0.2034, -1.7504]], "total_site_moment_bohr_magnetons": 0.0, "start_made_by": "relaxation in the learned potential PET-OMat", "start_angstrom": {"symbols": ["Rh", "Rh", "Rh", "Rh", "Rh", "Rh", "Rh", "Rh", "Rh", "Rh", "Rh", "Rh", "Rh", "Rh", "Rh", "Rh", "Rh", "Rh", "Rh", "Rh", "Rh", "Rh", "Rh", "Rh", "Rh", "Rh", "Rh", "Rh", "Rh", "Rh", "Rh", "Rh", "Rh", "Rh", "Rh", "Rh", "Rh", "Rh", "Rh", "Rh", "Rh", "Rh", "Rh", "Rh", "Rh", "Rh", "Rh", "Rh", "Rh", "Rh", "Rh", "Rh", "Rh", "Rh", "Rh", "Te", "Rh", "Rh", "Rh", "Rh", "Rh", "Rh", "Rh", "Rh", "Rh", "Rh", "Rh", "Rh", "Rh", "Rh", "Rh", "Rh", "Rh", "Rh", "Rh", "Rh", "Rh", "Rh", "Rh", "Rh", "Rh", "Rh", "Rh", "Rh", "Rh", "Rh", "Rh", "Rh"], "cell": [[7.5994, 0.0, 0.0], [0.0, 8.496387, 0.0], [1.89985, 0.849639, 19.427952]], "positions": [[7.644667, 0.773726, 15.070772], [1.89967, 2.464738, 16.20666], [7.607334, 4.195858, 16.875925], [7.611096, 1.627633, 17.746464], [1.899365, 3.35514, 18.633532], [9.499086, 0.793555, 19.466893], [1.898527, 1.633892, 0.842821], [3.799731, 3.361093, 1.741763], [3.799706, 0.806512, 2.612348], [1.900738, 2.519455, 3.269674], [1.896846, 8.50961, 4.459306], [1.893885, 2.581083, 13.838784], [3.734961, 4.326935, 13.177439], [7.621868, 1.734324, 12.26439], [1.894222, 3.479901, 11.374448], [1.893998, 0.893588, 10.571875], [7.598413, 2.605186, 9.712353], [1.894759, 4.303712, 8.835003], [1.894564, 1.733928, 8.052888], [3.793093, 3.448218, 7.171167], [7.593132, 0.899125, 6.258878], [1.894507, 2.630284, 5.63123], [1.896023, 5.085803, 15.055381], [3.794877, 6.703535, 16.20946], [1.899554, 8.44429, 16.884836], [1.899548, 5.880304, 17.73746], [3.79973, 7.6013, 18.634504], [3.800365, 5.044038, 19.456533], [3.799214, 5.881796, 0.84355], [5.698899, 7.61011, 1.745515], [5.69903, 5.055257, 2.611305], [3.799562, 6.765781, 3.271751], [3.796267, 4.25797, 4.455552], [3.78342, 6.841481, 13.827618], [5.693554, 8.517401, 13.194566], [1.894604, 6.041312, 12.234558], [3.797664, 7.719157, 11.376097], [3.788891, 5.16158, 10.587964], [1.894175, 6.851631, 9.707794], [3.793153, 8.557554, 8.842063], [3.793974, 5.982482, 8.055107], [5.69499, 7.69976, 7.177265], [1.895319, 5.14835, 6.256095], [3.792587, 6.881538, 5.632682], [3.747317, 0.773775, 15.070845], [5.699772, 2.43398, 16.213399], [3.790441, 4.196019, 16.875911], [3.787822, 1.627607, 17.746065], [5.698971, 3.351681, 18.636179], [5.699357, 0.797091, 19.456117], [5.699869, 1.634225, 0.843676], [7.598736, 3.362766, 1.746002], [7.598783, 0.807601, 2.615105], [5.698299, 2.520323, 3.271687], [5.695796, 8.508205, 4.461909], [5.693772, 2.672801, 13.798763], [7.653269, 4.327839, 13.176825], [3.765952, 1.734521, 12.263194], [5.693626, 3.494302, 11.320572], [5.693765, 0.904651, 10.609141], [3.789676, 2.605124, 9.711608], [5.694419, 4.312096, 8.810436], [5.694609, 1.730941, 8.064311], [7.596815, 3.448422, 7.171179], [3.796512, 0.899296, 6.259025], [5.694553, 2.627563, 5.634063], [5.696639, 5.172851, 15.034828], [7.603962, 6.703428, 16.209436], [5.698993, 8.42991, 16.880196], [5.699188, 5.873362, 17.733972], [7.598478, 7.601352, 18.634562], [7.598193, 5.044024, 19.456455], [7.598813, 5.880404, 0.843714], [1.899906, 7.610185, 1.745425], [1.899844, 5.055067, 2.610533], [7.599275, 6.766477, 3.27094], [7.596216, 4.259377, 4.457286], [7.60351, 6.841883, 13.827358], [1.894967, 8.539079, 13.194135], [5.694235, 5.991386, 12.271894], [7.590168, 7.719275, 11.376234], [7.598979, 5.161295, 10.588245], [5.694256, 6.849729, 9.720987], [7.595573, 8.557716, 8.842195], [7.594633, 5.982477, 8.055118], [1.89512, 7.69805, 7.175278], [5.694666, 5.148226, 6.257678], [7.596081, 6.881121, 5.632281]]}, "relaxed_by_dft_angstrom": {"symbols": ["Rh", "Rh", "Rh", "Rh", "Rh", "Rh", "Rh", "Rh", "Rh", "Rh", "Rh", "Rh", "Rh", "Rh", "Rh", "Rh", "Rh", "Rh", "Rh", "Rh", "Rh", "Rh", "Rh", "Rh", "Rh", "Rh", "Rh", "Rh", "Rh", "Rh", "Rh", "Rh", "Rh", "Rh", "Rh", "Rh", "Rh", "Rh", "Rh", "Rh", "Rh", "Rh", "Rh", "Rh", "Rh", "Rh", "Rh", "Rh", "Rh", "Rh", "Rh", "Rh", "Rh", "Rh", "Rh", "Te", "Rh", "Rh", "Rh", "Rh", "Rh", "Rh", "Rh", "Rh", "Rh", "Rh", "Rh", "Rh", "Rh", "Rh", "Rh", "Rh", "Rh", "Rh", "Rh", "Rh", "Rh", "Rh", "Rh", "Rh", "Rh", "Rh", "Rh", "Rh", "Rh", "Rh", "Rh", "Rh"], "cell": [[7.5994, 0.0, 0.0], [0.0, 8.496387, 0.0], [1.89985, 0.849639, 19.427952]], "positions": [[7.65098, 0.774202, 15.075141], [1.898452, 2.474822, 16.212491], [7.604754, 4.194225, 16.879029], [7.604656, 1.621514, 17.73386], [1.898082, 3.354826, 18.637638], [9.497479, 0.790931, 19.4624], [1.896573, 1.626471, 0.84285], [3.797793, 3.357524, 1.747609], [3.798949, 0.798567, 2.611984], [1.898683, 2.507024, 3.273061], [1.89751, 8.506371, 4.457091], [1.895621, 2.589151, 13.84498], [3.740935, 4.330531, 13.178729], [7.621224, 1.730366, 12.26767], [1.895474, 3.476153, 11.37434], [1.89518, 0.895638, 10.571094], [7.599051, 2.611508, 9.713023], [1.895816, 4.310371, 8.833822], [1.89544, 1.739125, 8.052674], [3.794153, 3.456719, 7.167478], [7.593231, 0.905576, 6.254708], [1.895072, 2.640297, 5.634061], [1.896506, 5.079194, 15.056826], [3.794114, 6.700581, 16.214119], [1.898017, 8.440177, 16.881576], [1.898293, 5.880093, 17.737996], [3.799077, 7.601187, 18.635641], [3.799869, 5.040007, 19.45936], [3.797774, 5.874402, 0.84475], [5.698019, 7.606402, 1.744181], [5.697406, 5.048428, 2.613602], [3.799126, 6.756386, 3.274529], [3.795463, 4.255349, 4.454892], [3.777948, 6.84417, 13.832156], [5.695511, 8.507828, 13.183105], [1.895371, 6.036153, 12.250531], [3.799364, 7.723558, 11.372802], [3.787215, 5.163417, 10.589634], [1.895366, 6.85389, 9.709248], [3.793448, 8.561566, 8.835997], [3.796358, 5.988214, 8.054653], [5.695658, 7.706013, 7.176148], [1.89564, 5.153595, 6.253695], [3.793325, 6.891989, 5.634742], [3.742492, 0.774251, 15.074125], [5.698026, 2.448717, 16.20905], [3.791002, 4.193961, 16.878759], [3.79097, 1.621672, 17.734096], [5.698193, 3.353044, 18.641398], [5.698053, 0.793548, 19.455534], [5.699436, 1.627264, 0.843086], [7.597907, 3.358809, 1.745667], [7.597071, 0.800553, 2.614882], [5.69813, 2.509126, 3.273761], [5.695511, 8.506602, 4.46062], [5.694261, 2.658637, 13.786378], [7.649981, 4.329984, 13.179124], [3.769222, 1.730283, 12.266746], [5.695111, 3.504407, 11.318924], [5.695312, 0.912029, 10.60506], [3.791439, 2.611196, 9.712336], [5.694959, 4.316264, 8.808335], [5.695629, 1.736694, 8.060708], [7.59654, 3.456539, 7.167956], [3.797484, 0.906485, 6.255949], [5.695367, 2.63829, 5.634866], [5.697047, 5.144691, 15.055375], [7.602238, 6.70087, 16.214231], [5.697721, 8.428764, 16.877087], [5.697867, 5.871579, 17.731437], [7.596567, 7.601261, 18.635716], [7.596059, 5.040391, 19.460102], [7.597899, 5.875025, 0.845771], [1.898143, 7.606604, 1.744213], [1.898597, 5.047909, 2.614137], [7.59734, 6.759178, 3.273631], [7.597648, 4.256424, 4.455655], [7.61123, 6.843823, 13.831977], [1.895757, 8.545484, 13.18766], [5.695047, 5.99374, 12.270849], [7.590667, 7.723636, 11.372852], [7.602803, 5.163306, 10.589698], [5.695234, 6.851852, 9.720643], [7.596961, 8.561802, 8.836151], [7.594442, 5.988138, 8.055152], [1.895424, 7.705143, 7.168912], [5.695565, 5.155271, 6.248463], [7.597062, 6.889671, 5.634042]]}}, {"cell": "Σ5(210) tilt boundary with one Te", "site": "in place of one Rh, 0.1 Å from site 2, 12 neighbours at 2.75–2.95 Å and the next at 3.80", "energy_from_the_grain_eV": -0.792, "k_mesh": [4, 4, 2], "energy_eV": -565111.9858231574, "stress_GPa": [[1.5423, -0.0001, 0.008], [-0.0001, 1.7325, 0.0779], [0.008, 0.0779, -2.2931]], "total_site_moment_bohr_magnetons": 0.0, "start_made_by": "relaxation in the learned potential PET-OMat", "start_angstrom": {"symbols": ["Rh", "Rh", "Rh", "Rh", "Rh", "Rh", "Rh", "Rh", "Rh", "Rh", "Rh", "Rh", "Rh", "Rh", "Rh", "Rh", "Rh", "Rh", "Rh", "Rh", "Rh", "Rh", "Te", "Rh", "Rh", "Rh", "Rh", "Rh", "Rh", "Rh", "Rh", "Rh", "Rh", "Rh", "Rh", "Rh", "Rh", "Rh", "Rh", "Rh", "Rh", "Rh", "Rh", "Rh", "Rh", "Rh", "Rh", "Rh", "Rh", "Rh", "Rh", "Rh", "Rh", "Rh", "Rh", "Rh", "Rh", "Rh", "Rh", "Rh", "Rh", "Rh", "Rh", "Rh", "Rh", "Rh", "Rh", "Rh", "Rh", "Rh", "Rh", "Rh", "Rh", "Rh", "Rh", "Rh", "Rh", "Rh", "Rh", "Rh", "Rh", "Rh", "Rh", "Rh", "Rh", "Rh", "Rh", "Rh"], "cell": [[7.5994, 0.0, 0.0], [0.0, 8.496387, 0.0], [1.89985, 0.849639, 19.427952]], "positions": [[7.593758, 0.844729, 15.011423], [1.89743, 2.474271, 16.213355], [7.587023, 4.247373, 16.89204], [7.588292, 1.684895, 17.738631], [1.897521, 3.420951, 18.633492], [9.497231, 0.860894, 19.458332], [1.898013, 1.699963, 0.846169], [3.797728, 3.42597, 1.758738], [3.79789, 0.867164, 2.625019], [1.894575, 2.586223, 3.271139], [1.89601, 8.516819, 4.45443], [1.896191, 2.459367, 13.799013], [3.800669, 4.24017, 13.162436], [7.584788, 1.690735, 12.260206], [1.895705, 3.423714, 11.380013], [1.895883, 0.853696, 10.602145], [7.59489, 2.553793, 9.720503], [1.896369, 4.252003, 8.839884], [1.896052, 1.683701, 8.068464], [3.795006, 3.403, 7.176068], [7.594742, 0.859248, 6.260165], [1.895871, 2.576571, 5.634908], [1.898404, 5.001145, 15.014872], [3.836431, 6.809745, 16.207363], [1.897278, 8.473562, 16.881544], [1.89719, 5.978487, 17.781366], [3.800014, 7.668267, 18.653525], [3.798088, 5.11104, 19.471961], [3.797504, 5.944342, 0.854749], [5.696504, 7.677144, 1.75947], [5.696888, 5.112858, 2.627712], [3.797603, 6.836959, 3.273214], [3.795709, 4.265956, 4.456231], [3.833188, 6.80338, 13.812125], [5.695977, 8.50908, 13.157842], [1.895408, 5.985647, 12.215662], [3.798238, 7.671523, 11.359853], [3.796308, 5.101563, 10.590485], [1.895909, 6.811085, 9.696442], [3.797665, 8.503732, 8.828791], [3.797103, 5.92797, 8.059831], [5.696569, 7.652168, 7.173748], [1.896331, 5.105865, 6.261819], [3.795245, 6.826377, 5.634061], [3.797825, 0.843669, 15.010399], [5.696763, 2.531121, 16.194602], [3.806523, 4.2476, 16.891904], [3.80667, 1.685084, 17.73937], [5.697277, 3.412302, 18.649194], [5.697528, 0.862426, 19.473582], [5.696976, 1.699861, 0.845575], [7.597592, 3.423436, 1.748588], [7.597591, 0.86765, 2.613328], [5.700703, 2.585605, 3.270624], [5.696904, 8.516834, 4.451938], [5.695632, 2.52664, 13.824944], [7.590369, 4.239946, 13.163773], [3.807263, 1.690628, 12.260003], [5.695375, 3.415697, 11.364835], [5.695501, 0.853509, 10.587618], [3.795976, 2.553863, 9.720519], [5.695697, 4.252979, 8.832655], [5.69566, 1.681607, 8.060734], [7.597509, 3.403269, 7.176481], [3.797171, 0.859634, 6.260028], [5.696002, 2.580416, 5.633216], [5.695087, 5.125164, 15.012008], [7.558193, 6.80984, 16.206226], [5.697172, 8.515088, 16.894538], [5.697598, 5.936528, 17.756615], [7.594921, 7.667983, 18.653181], [7.596917, 5.111112, 19.472123], [7.59707, 5.954018, 0.869591], [1.898934, 7.677043, 1.759295], [1.898774, 5.113049, 2.627099], [7.597327, 6.840662, 3.273181], [7.596943, 4.26548, 4.455736], [7.55801, 6.803158, 13.811805], [1.895643, 8.46173, 13.170838], [5.695617, 5.941478, 12.24625], [7.592602, 7.671588, 11.359428], [7.594449, 5.10126, 10.590569], [5.695306, 6.798955, 9.713995], [7.594055, 8.503658, 8.828764], [7.594465, 5.927297, 8.061091], [1.896276, 7.653157, 7.176142], [5.69594, 5.106971, 6.261723], [7.596421, 6.825306, 5.633665]]}, "relaxed_by_dft_angstrom": {"symbols": ["Rh", "Rh", "Rh", "Rh", "Rh", "Rh", "Rh", "Rh", "Rh", "Rh", "Rh", "Rh", "Rh", "Rh", "Rh", "Rh", "Rh", "Rh", "Rh", "Rh", "Rh", "Rh", "Te", "Rh", "Rh", "Rh", "Rh", "Rh", "Rh", "Rh", "Rh", "Rh", "Rh", "Rh", "Rh", "Rh", "Rh", "Rh", "Rh", "Rh", "Rh", "Rh", "Rh", "Rh", "Rh", "Rh", "Rh", "Rh", "Rh", "Rh", "Rh", "Rh", "Rh", "Rh", "Rh", "Rh", "Rh", "Rh", "Rh", "Rh", "Rh", "Rh", "Rh", "Rh", "Rh", "Rh", "Rh", "Rh", "Rh", "Rh", "Rh", "Rh", "Rh", "Rh", "Rh", "Rh", "Rh", "Rh", "Rh", "Rh", "Rh", "Rh", "Rh", "Rh", "Rh", "Rh", "Rh", "Rh"], "cell": [[7.5994, 0.0, 0.0], [0.0, 8.496387, 0.0], [1.89985, 0.849639, 19.427952]], "positions": [[7.59681, 0.840491, 15.008287], [1.896971, 2.487042, 16.211573], [7.569645, 4.249759, 16.913798], [7.588869, 1.685921, 17.736488], [1.897396, 3.429752, 18.632418], [9.496978, 0.862574, 19.463546], [1.895939, 1.700661, 0.845026], [3.797514, 3.432406, 1.759025], [3.797365, 0.871225, 2.62515], [1.894668, 2.588138, 3.271492], [1.897918, 8.518174, 4.451658], [1.896508, 2.459951, 13.800357], [3.822022, 4.237557, 13.142939], [7.585455, 1.686598, 12.263196], [1.896147, 3.427019, 11.381603], [1.896155, 0.85132, 10.59732], [7.597706, 2.551285, 9.721127], [1.8966, 4.249143, 8.836273], [1.896486, 1.681522, 8.066364], [3.793453, 3.402211, 7.175829], [7.593748, 0.857887, 6.258071], [1.896173, 2.575953, 5.63421], [1.896916, 4.954227, 15.006664], [3.840452, 6.814458, 16.208429], [1.897185, 8.478817, 16.880884], [1.897259, 5.972441, 17.759926], [3.796182, 7.674009, 18.651813], [3.796142, 5.115401, 19.47844], [3.797441, 5.948335, 0.854646], [5.696597, 7.68023, 1.758714], [5.697573, 5.11686, 2.634913], [3.797622, 6.843101, 3.273985], [3.7959, 4.267901, 4.454556], [3.833867, 6.804075, 13.816195], [5.696156, 8.501754, 13.161451], [1.896485, 5.972868, 12.235133], [3.794756, 7.670363, 11.361343], [3.795735, 5.102243, 10.586807], [1.896432, 6.806262, 9.697204], [3.797831, 8.501605, 8.827792], [3.798123, 5.928454, 8.058036], [5.69651, 7.652296, 7.172588], [1.89676, 5.104416, 6.258459], [3.79418, 6.825477, 5.634683], [3.795619, 0.840745, 15.007962], [5.697124, 2.53133, 16.192046], [3.824235, 4.249602, 16.913492], [3.805051, 1.685851, 17.736305], [5.69706, 3.417176, 18.652602], [5.696882, 0.863449, 19.471632], [5.698075, 1.700529, 0.844335], [7.596436, 3.425197, 1.752644], [7.596994, 0.870209, 2.616384], [5.700271, 2.587153, 3.271499], [5.695589, 8.519014, 4.450887], [5.695597, 2.516417, 13.827927], [7.570288, 4.237386, 13.142962], [3.806452, 1.686216, 12.263291], [5.695738, 3.414283, 11.361836], [5.695913, 0.850978, 10.588679], [3.794277, 2.550961, 9.721542], [5.695674, 4.254196, 8.83199], [5.695987, 1.679964, 8.061993], [7.598518, 3.402701, 7.176047], [3.798517, 0.857882, 6.258498], [5.695995, 2.58044, 5.634758], [5.696631, 5.129667, 15.011392], [7.55352, 6.814609, 16.208566], [5.697033, 8.515287, 16.889285], [5.696814, 5.942032, 17.764001], [7.597957, 7.674079, 18.652266], [7.597948, 5.115614, 19.478606], [7.596623, 5.952775, 0.867916], [1.89778, 7.679923, 1.758008], [1.897191, 5.116931, 2.632229], [7.596978, 6.844222, 3.273222], [7.596858, 4.267145, 4.455485], [7.55838, 6.803896, 13.816231], [1.896483, 8.460212, 13.164951], [5.696034, 5.943017, 12.243505], [7.597068, 7.670736, 11.361912], [7.596131, 5.102781, 10.586368], [5.695671, 6.797676, 9.716963], [7.594225, 8.501381, 8.828516], [7.593684, 5.927081, 8.060456], [1.895398, 7.654083, 7.175789], [5.69513, 5.105179, 6.259937], [7.59696, 6.825258, 5.633687]]}}, {"cell": "clean Σ9(221) tilt boundary", "k_mesh": [4, 4, 2], "energy_eV": -615856.3910071611, "stress_GPa": [[0.2942, -0.0, -0.0], [-0.0, -0.4854, -0.0], [-0.0, -0.0, -0.7075]], "total_site_moment_bohr_magnetons": 0.0, "start_made_by": "relaxation in the learned potential PET-OMat", "start_angstrom": {"symbols": ["Rh", "Rh", "Rh", "Rh", "Rh", "Rh", "Rh", "Rh", "Rh", "Rh", "Rh", "Rh", "Rh", "Rh", "Rh", "Rh", "Rh", "Rh", "Rh", "Rh", "Rh", "Rh", "Rh", "Rh", "Rh", "Rh", "Rh", "Rh", "Rh", "Rh", "Rh", "Rh", "Rh", "Rh", "Rh", "Rh", "Rh", "Rh", "Rh", "Rh", "Rh", "Rh", "Rh", "Rh", "Rh", "Rh", "Rh", "Rh", "Rh", "Rh", "Rh", "Rh", "Rh", "Rh", "Rh", "Rh", "Rh", "Rh", "Rh", "Rh", "Rh", "Rh", "Rh", "Rh", "Rh", "Rh", "Rh", "Rh", "Rh", "Rh", "Rh", "Rh", "Rh", "Rh", "Rh", "Rh", "Rh", "Rh", "Rh", "Rh", "Rh", "Rh", "Rh", "Rh", "Rh", "Rh", "Rh", "Rh", "Rh", "Rh", "Rh", "Rh", "Rh", "Rh", "Rh", "Rh"], "cell": [[8.060381, -0.0, -0.0], [-0.0, 8.060381, -0.0], [0.0, 0.0, 20.782022]], "positions": [[3.3586, 7.579174, 16.051456], [4.701997, 1.852554, 16.621307], [3.3586, 4.03587, 17.299337], [4.701997, 6.291034, 17.965432], [3.3586, 0.482644, 18.555604], [4.701997, 2.700612, 19.188815], [3.3586, 4.92499, 19.835748], [4.701997, 7.198304, 20.455529], [0.671807, 1.362302, 0.320441], [2.015203, 3.58027, 0.953652], [0.671807, 5.832261, 1.543824], [2.015203, 0.027043, 2.209919], [0.671807, 2.21036, 2.887949], [2.015203, 4.54412, 3.4578], [0.671807, 6.694467, 4.010562], [2.015203, 2.664277, 5.107683], [2.015203, 5.428828, 15.498694], [3.3586, 1.398637, 14.401573], [2.015203, 3.548984, 13.848811], [3.3586, 5.882744, 13.27896], [2.015203, 8.066061, 12.600929], [3.3586, 2.260843, 11.934835], [2.015203, 4.512834, 11.344663], [3.3586, 6.730802, 10.711452], [2.015203, 0.8948, 10.064519], [3.3586, 3.168114, 9.444737], [2.015203, 5.392493, 8.797804], [3.3586, 7.61046, 8.164593], [2.015203, 1.80207, 7.574421], [3.3586, 4.057234, 6.908327], [2.015203, 6.240551, 6.230296], [3.3586, 0.51393, 5.660445], [6.045394, 7.579174, 16.051456], [7.388791, 1.852554, 16.621307], [6.045394, 4.03587, 17.299337], [7.388791, 6.291034, 17.965432], [6.045394, 0.482644, 18.555604], [7.388791, 2.700612, 19.188815], [6.045394, 4.92499, 19.835748], [7.388791, 7.198304, 20.455529], [3.3586, 1.362302, 0.320441], [4.701997, 3.58027, 0.953652], [3.3586, 5.832261, 1.543824], [4.701997, 0.027043, 2.209919], [3.3586, 2.21036, 2.887949], [4.701997, 4.54412, 3.4578], [3.3586, 6.694467, 4.010562], [4.701997, 2.664277, 5.107683], [4.701997, 5.428828, 15.498694], [6.045394, 1.398637, 14.401573], [4.701997, 3.548984, 13.848811], [6.045394, 5.882744, 13.27896], [4.701997, 8.066061, 12.600929], [6.045394, 2.260843, 11.934835], [4.701997, 4.512834, 11.344663], [6.045394, 6.730802, 10.711452], [4.701997, 0.8948, 10.064519], [6.045394, 3.168114, 9.444737], [4.701997, 5.392493, 8.797804], [6.045394, 7.61046, 8.164593], [4.701997, 1.80207, 7.574421], [6.045394, 4.057234, 6.908327], [4.701997, 6.240551, 6.230296], [6.045394, 0.51393, 5.660445], [0.671807, 7.579174, 16.051456], [2.015203, 1.852554, 16.621307], [0.671807, 4.03587, 17.299337], [2.015203, 6.291034, 17.965432], [0.671807, 0.482644, 18.555604], [2.015203, 2.700612, 19.188815], [0.671807, 4.92499, 19.835748], [2.015203, 7.198304, 20.455529], [6.045394, 1.362302, 0.320441], [7.388791, 3.58027, 0.953652], [6.045394, 5.832261, 1.543824], [7.388791, 0.027043, 2.209919], [6.045394, 2.21036, 2.887949], [7.388791, 4.54412, 3.4578], [6.045394, 6.694467, 4.010562], [7.388791, 2.664277, 5.107683], [7.388791, 5.428828, 15.498694], [0.671807, 1.398637, 14.401573], [7.388791, 3.548984, 13.848811], [0.671807, 5.882744, 13.27896], [7.388791, 8.066061, 12.600929], [0.671807, 2.260843, 11.934835], [7.388791, 4.512834, 11.344663], [0.671807, 6.730802, 10.711452], [7.388791, 0.8948, 10.064519], [0.671807, 3.168114, 9.444737], [7.388791, 5.392493, 8.797804], [0.671807, 7.61046, 8.164593], [7.388791, 1.80207, 7.574421], [0.671807, 4.057234, 6.908327], [7.388791, 6.240551, 6.230296], [0.671807, 0.51393, 5.660445]]}, "relaxed_by_dft_angstrom": {"symbols": ["Rh", "Rh", "Rh", "Rh", "Rh", "Rh", "Rh", "Rh", "Rh", "Rh", "Rh", "Rh", "Rh", "Rh", "Rh", "Rh", "Rh", "Rh", "Rh", "Rh", "Rh", "Rh", "Rh", "Rh", "Rh", "Rh", "Rh", "Rh", "Rh", "Rh", "Rh", "Rh", "Rh", "Rh", "Rh", "Rh", "Rh", "Rh", "Rh", "Rh", "Rh", "Rh", "Rh", "Rh", "Rh", "Rh", "Rh", "Rh", "Rh", "Rh", "Rh", "Rh", "Rh", "Rh", "Rh", "Rh", "Rh", "Rh", "Rh", "Rh", "Rh", "Rh", "Rh", "Rh", "Rh", "Rh", "Rh", "Rh", "Rh", "Rh", "Rh", "Rh", "Rh", "Rh", "Rh", "Rh", "Rh", "Rh", "Rh", "Rh", "Rh", "Rh", "Rh", "Rh", "Rh", "Rh", "Rh", "Rh", "Rh", "Rh", "Rh", "Rh", "Rh", "Rh", "Rh", "Rh"], "cell": [[8.060381, 0.0, 0.0], [0.0, 8.060381, 0.0], [0.0, 0.0, 20.782022]], "positions": [[3.3586, 7.581341, 16.048625], [4.701997, 1.863163, 16.630248], [3.3586, 4.046292, 17.308897], [4.701997, 6.29341, 17.966564], [3.3586, 0.483321, 18.555436], [4.701997, 2.701338, 19.191984], [3.3586, 4.923671, 19.841101], [4.701997, 7.199623, 20.450177], [0.671807, 1.361575, 0.317271], [2.015203, 3.579593, 0.95382], [0.671807, 5.829884, 1.542692], [2.015203, 0.016621, 2.200359], [0.671807, 2.199751, 2.879008], [2.015203, 4.541954, 3.460631], [0.671807, 6.699629, 4.013869], [2.015203, 2.669439, 5.104376], [2.015203, 5.423666, 15.495387], [3.3586, 1.393475, 14.40488], [2.015203, 3.551151, 13.851642], [3.3586, 5.893353, 13.270019], [2.015203, 8.076483, 12.59137], [3.3586, 2.26322, 11.933703], [2.015203, 4.513511, 11.344831], [3.3586, 6.731529, 10.708282], [2.015203, 0.893481, 10.059166], [3.3586, 3.169433, 9.45009], [2.015203, 5.391766, 8.800973], [3.3586, 7.609784, 8.164425], [2.015203, 1.799694, 7.575553], [3.3586, 4.046812, 6.917886], [2.015203, 6.229941, 6.239237], [3.3586, 0.511763, 5.657614], [6.045394, 7.581341, 16.048625], [7.388791, 1.863163, 16.630248], [6.045394, 4.046292, 17.308897], [7.388791, 6.29341, 17.966564], [6.045394, 0.483321, 18.555436], [7.388791, 2.701338, 19.191984], [6.045394, 4.923671, 19.841101], [7.388791, 7.199623, 20.450177], [3.3586, 1.361575, 0.317271], [4.701997, 3.579593, 0.95382], [3.3586, 5.829884, 1.542692], [4.701997, 0.016621, 2.200359], [3.3586, 2.199751, 2.879008], [4.701997, 4.541954, 3.460631], [3.3586, 6.699629, 4.013869], [4.701997, 2.669439, 5.104376], [4.701997, 5.423666, 15.495387], [6.045394, 1.393475, 14.40488], [4.701997, 3.551151, 13.851642], [6.045394, 5.893353, 13.270019], [4.701997, 8.076483, 12.59137], [6.045394, 2.26322, 11.933703], [4.701997, 4.513511, 11.344831], [6.045394, 6.731529, 10.708282], [4.701997, 0.893481, 10.059166], [6.045394, 3.169433, 9.45009], [4.701997, 5.391766, 8.800973], [6.045394, 7.609784, 8.164425], [4.701997, 1.799694, 7.575553], [6.045394, 4.046812, 6.917886], [4.701997, 6.229941, 6.239237], [6.045394, 0.511763, 5.657614], [0.671807, 7.581341, 16.048625], [2.015203, 1.863163, 16.630248], [0.671807, 4.046292, 17.308897], [2.015203, 6.29341, 17.966564], [0.671807, 0.483321, 18.555436], [2.015203, 2.701338, 19.191984], [0.671807, 4.923671, 19.841101], [2.015203, 7.199623, 20.450177], [6.045394, 1.361575, 0.317271], [7.388791, 3.579593, 0.95382], [6.045394, 5.829884, 1.542692], [7.388791, 0.016621, 2.200359], [6.045394, 2.199751, 2.879008], [7.388791, 4.541954, 3.460631], [6.045394, 6.699629, 4.013869], [7.388791, 2.669439, 5.104376], [7.388791, 5.423666, 15.495387], [0.671807, 1.393475, 14.40488], [7.388791, 3.551151, 13.851642], [0.671807, 5.893353, 13.270019], [7.388791, 8.076483, 12.59137], [0.671807, 2.26322, 11.933703], [7.388791, 4.513511, 11.344831], [0.671807, 6.731529, 10.708282], [7.388791, 0.893481, 10.059166], [0.671807, 3.169433, 9.45009], [7.388791, 5.391766, 8.800973], [0.671807, 7.609784, 8.164425], [7.388791, 1.799694, 7.575553], [0.671807, 4.046812, 6.917886], [7.388791, 6.229941, 6.239237], [0.671807, 0.511763, 5.657614]]}}, {"cell": "Σ9(221) tilt boundary with one Te", "site": "in place of one Rh, 0.1 Å from site 2, with like sites only 2.69 Å apart, 10 neighbours at 2.52–2.90 Å and the next at 3.28", "energy_from_the_grain_eV": -0.592, "k_mesh": [4, 4, 2], "energy_eV": -616436.2145433658, "stress_GPa": [[-0.712, -0.0, -0.0], [-0.0, -1.7354, -0.2679], [-0.0, -0.2679, -2.1552]], "total_site_moment_bohr_magnetons": 0.0, "start_made_by": "relaxation in the learned potential PET-OMat", "start_angstrom": {"symbols": ["Rh", "Rh", "Rh", "Rh", "Rh", "Rh", "Rh", "Rh", "Rh", "Rh", "Rh", "Rh", "Rh", "Rh", "Rh", "Rh", "Rh", "Rh", "Rh", "Rh", "Rh", "Rh", "Rh", "Rh", "Rh", "Rh", "Rh", "Rh", "Rh", "Rh", "Rh", "Rh", "Rh", "Rh", "Rh", "Rh", "Rh", "Rh", "Rh", "Rh", "Rh", "Rh", "Rh", "Rh", "Rh", "Rh", "Rh", "Rh", "Rh", "Rh", "Rh", "Rh", "Rh", "Rh", "Rh", "Rh", "Rh", "Rh", "Rh", "Rh", "Rh", "Rh", "Rh", "Rh", "Te", "Rh", "Rh", "Rh", "Rh", "Rh", "Rh", "Rh", "Rh", "Rh", "Rh", "Rh", "Rh", "Rh", "Rh", "Rh", "Rh", "Rh", "Rh", "Rh", "Rh", "Rh", "Rh", "Rh", "Rh", "Rh", "Rh", "Rh", "Rh", "Rh", "Rh", "Rh"], "cell": [[8.060381, 0.0, 0.0], [0.0, 8.060381, 0.0], [0.0, 0.0, 20.782022]], "positions": [[3.389013, 7.612621, 16.082115], [4.702941, 1.899234, 16.627314], [3.371549, 4.081812, 17.347557], [4.702941, 6.295516, 17.997843], [3.364615, 0.514118, 18.572307], [4.702941, 2.713492, 19.216957], [3.366178, 4.932932, 19.885958], [4.702941, 7.221334, 20.465834], [0.672751, 1.392014, 0.349667], [2.015848, 3.602105, 0.980282], [0.672751, 5.851058, 1.559989], [2.01715, 0.035655, 2.217623], [0.672751, 2.217572, 2.882713], [2.015981, 4.558937, 3.488491], [0.672751, 6.715364, 4.020249], [2.015432, 2.657897, 5.105496], [2.038095, 5.378651, 15.488802], [3.363764, 1.384785, 14.38941], [2.020968, 3.540812, 13.815905], [3.362879, 5.874279, 13.256007], [2.019071, 8.056085, 12.578637], [3.362514, 2.248331, 11.921262], [2.021466, 4.497128, 11.322614], [3.358736, 6.718905, 10.697519], [2.016013, 0.880365, 10.051243], [3.361241, 3.157508, 9.441852], [2.017029, 5.380229, 8.790148], [3.359801, 7.596751, 8.159036], [2.016431, 1.789716, 7.574728], [3.360067, 4.036202, 6.914011], [2.016093, 6.216216, 6.232723], [3.359557, 0.507089, 5.667013], [6.01687, 7.612621, 16.082115], [7.355269, 1.959966, 16.617618], [6.034334, 4.081812, 17.347557], [7.369542, 6.292632, 18.028694], [6.041267, 0.514118, 18.572307], [7.388795, 2.725951, 19.215799], [6.039704, 4.932932, 19.885958], [7.392656, 7.230316, 20.470273], [3.356389, 1.382015, 0.335554], [4.702941, 3.602845, 0.971749], [3.358864, 5.853633, 1.563887], [4.702941, 0.037198, 2.215284], [3.361829, 2.217825, 2.886994], [4.702941, 4.556154, 3.484738], [3.360545, 6.715221, 4.021527], [4.702941, 2.658232, 5.10686], [4.702941, 5.439089, 15.503517], [6.042119, 1.384785, 14.38941], [4.702941, 3.550022, 13.85555], [6.043004, 5.874279, 13.256007], [4.702941, 8.057781, 12.586675], [6.043368, 2.248331, 11.921262], [4.702941, 4.49852, 11.335055], [6.047146, 6.718905, 10.697519], [4.702941, 0.879262, 10.053088], [6.044641, 3.157508, 9.441852], [4.702941, 5.380384, 8.794205], [6.046082, 7.596751, 8.159036], [4.702941, 1.788451, 7.574702], [6.045815, 4.036202, 6.914011], [4.702941, 6.216384, 6.235218], [6.046325, 0.507089, 5.667013], [0.672751, 7.552741, 16.031583], [2.050613, 1.959966, 16.617618], [0.672751, 4.084503, 17.340246], [2.03634, 6.292632, 18.028694], [0.672751, 0.525677, 18.543959], [2.017088, 2.725951, 19.215799], [0.672751, 4.940664, 19.870751], [2.013227, 7.230316, 20.470273], [6.049493, 1.382015, 0.335554], [7.390034, 3.602105, 0.980282], [6.047018, 5.853633, 1.563887], [7.388733, 0.035655, 2.217623], [6.044053, 2.217825, 2.886994], [7.389901, 4.558937, 3.488491], [6.045337, 6.715221, 4.021527], [7.390451, 2.657897, 5.105496], [7.367787, 5.378651, 15.488802], [0.672751, 1.395112, 14.392896], [7.384915, 3.540812, 13.815905], [0.672751, 5.835443, 13.213272], [7.386811, 8.056085, 12.578637], [0.672751, 2.249381, 11.913355], [7.384417, 4.497128, 11.322614], [0.672751, 6.718958, 10.694662], [7.389869, 0.880365, 10.051243], [0.672751, 3.157217, 9.439981], [7.388853, 5.380229, 8.790148], [0.672751, 7.597293, 8.158684], [7.389451, 1.789716, 7.574728], [0.672751, 4.035954, 6.914174], [7.389789, 6.216216, 6.232723], [0.672751, 0.506808, 5.666168]]}, "relaxed_by_dft_angstrom": {"symbols": ["Rh", "Rh", "Rh", "Rh", "Rh", "Rh", "Rh", "Rh", "Rh", "Rh", "Rh", "Rh", "Rh", "Rh", "Rh", "Rh", "Rh", "Rh", "Rh", "Rh", "Rh", "Rh", "Rh", "Rh", "Rh", "Rh", "Rh", "Rh", "Rh", "Rh", "Rh", "Rh", "Rh", "Rh", "Rh", "Rh", "Rh", "Rh", "Rh", "Rh", "Rh", "Rh", "Rh", "Rh", "Rh", "Rh", "Rh", "Rh", "Rh", "Rh", "Rh", "Rh", "Rh", "Rh", "Rh", "Rh", "Rh", "Rh", "Rh", "Rh", "Rh", "Rh", "Rh", "Rh", "Te", "Rh", "Rh", "Rh", "Rh", "Rh", "Rh", "Rh", "Rh", "Rh", "Rh", "Rh", "Rh", "Rh", "Rh", "Rh", "Rh", "Rh", "Rh", "Rh", "Rh", "Rh", "Rh", "Rh", "Rh", "Rh", "Rh", "Rh", "Rh", "Rh", "Rh", "Rh"], "cell": [[8.060381, 0.0, 0.0], [0.0, 8.060381, 0.0], [0.0, 0.0, 20.782022]], "positions": [[3.39717, 7.617581, 16.088133], [4.702941, 1.904005, 16.622851], [3.371707, 4.07568, 17.34802], [4.702941, 6.297729, 17.997823], [3.36077, 0.511768, 18.575282], [4.702941, 2.711311, 19.219496], [3.366473, 4.932785, 19.881533], [4.702941, 7.220629, 20.466784], [0.672751, 1.390445, 0.345532], [2.016124, 3.599352, 0.982233], [0.672751, 5.850459, 1.559486], [2.017337, 0.036595, 2.219251], [0.672751, 2.212697, 2.886995], [2.015699, 4.557895, 3.481988], [0.672751, 6.71032, 4.021712], [2.017192, 2.664422, 5.105405], [2.046041, 5.370518, 15.495202], [3.369299, 1.390765, 14.384776], [2.023705, 3.545384, 13.814969], [3.361222, 5.876455, 13.255635], [2.018753, 8.05773, 12.581501], [3.361609, 2.250167, 11.91763], [2.02134, 4.496998, 11.321727], [3.360347, 6.722723, 10.696419], [2.015816, 0.883603, 10.048486], [3.361855, 3.159714, 9.439725], [2.015844, 5.38377, 8.793062], [3.36029, 7.5996, 8.155515], [2.016525, 1.790498, 7.572127], [3.358678, 4.040963, 6.915224], [2.015378, 6.221117, 6.234364], [3.360485, 0.510977, 5.660913], [6.008713, 7.617581, 16.088133], [7.355059, 1.952201, 16.616028], [6.034175, 4.07568, 17.34802], [7.372303, 6.289309, 18.03061], [6.045112, 0.511768, 18.575282], [7.387432, 2.724568, 19.216964], [6.039409, 4.932785, 19.881533], [7.393941, 7.22557, 20.472798], [3.35626, 1.380395, 0.337688], [4.702941, 3.597888, 0.978152], [3.360433, 5.853286, 1.56348], [4.702941, 0.03711, 2.215321], [3.362782, 2.216356, 2.89354], [4.702941, 4.554027, 3.482307], [3.35954, 6.712461, 4.021554], [4.702941, 2.666424, 5.112005], [4.702941, 5.437407, 15.505202], [6.036584, 1.390765, 14.384776], [4.702941, 3.551433, 13.851314], [6.04466, 5.876455, 13.255635], [4.702941, 8.059479, 12.585866], [6.044274, 2.250167, 11.91763], [4.702941, 4.501625, 11.334396], [6.045536, 6.722723, 10.696419], [4.702941, 0.880802, 10.050919], [6.044028, 3.159714, 9.439725], [4.702941, 5.383537, 8.793229], [6.045592, 7.5996, 8.155515], [4.702941, 1.789371, 7.573468], [6.047204, 4.040963, 6.915224], [4.702941, 6.218868, 6.232937], [6.045397, 0.510977, 5.660913], [0.672751, 7.52971, 16.02645], [2.050824, 1.952201, 16.616028], [0.672751, 4.070892, 17.334731], [2.033579, 6.289309, 18.03061], [0.672751, 0.527392, 18.543894], [2.01845, 2.724568, 19.216964], [0.672751, 4.937847, 19.873629], [2.011941, 7.22557, 20.472798], [6.049623, 1.380395, 0.337688], [7.389758, 3.599352, 0.982233], [6.04545, 5.853286, 1.56348], [7.388546, 0.036595, 2.219251], [6.0431, 2.216356, 2.89354], [7.390183, 4.557895, 3.481988], [6.046342, 6.712461, 4.021554], [7.38869, 2.664422, 5.105405], [7.359841, 5.370518, 15.495202], [0.672751, 1.393374, 14.395168], [7.382177, 3.545384, 13.814969], [0.672751, 5.828899, 13.220213], [7.38713, 8.05773, 12.581501], [0.672751, 2.244993, 11.913408], [7.384542, 4.496998, 11.321727], [0.672751, 6.722355, 10.701791], [7.390067, 0.883603, 10.048486], [0.672751, 3.157433, 9.43789], [7.390038, 5.38377, 8.793062], [0.672751, 7.59949, 8.160244], [7.389358, 1.790498, 7.572127], [0.672751, 4.041091, 6.913183], [7.390505, 6.221117, 6.234364], [0.672751, 0.511575, 5.659145]]}}, {"cell": "Σ9(221) tilt boundary with one Te", "site": "in place of one Rh, 0.0 Å from site 1, with like sites only 2.69 Å apart, 10 neighbours at 2.54–2.73 Å and the next at 3.68", "energy_from_the_grain_eV": -0.577, "k_mesh": [4, 4, 2], "energy_eV": -616436.1944408885, "stress_GPa": [[-0.9285, -0.0, -0.0], [-0.0, -1.6157, -0.1418], [-0.0, -0.1418, -2.3284]], "total_site_moment_bohr_magnetons": 0.0, "start_made_by": "relaxation in the learned potential PET-OMat", "start_angstrom": {"symbols": ["Rh", "Rh", "Rh", "Rh", "Rh", "Rh", "Rh", "Rh", "Rh", "Rh", "Rh", "Rh", "Rh", "Rh", "Rh", "Rh", "Te", "Rh", "Rh", "Rh", "Rh", "Rh", "Rh", "Rh", "Rh", "Rh", "Rh", "Rh", "Rh", "Rh", "Rh", "Rh", "Rh", "Rh", "Rh", "Rh", "Rh", "Rh", "Rh", "Rh", "Rh", "Rh", "Rh", "Rh", "Rh", "Rh", "Rh", "Rh", "Rh", "Rh", "Rh", "Rh", "Rh", "Rh", "Rh", "Rh", "Rh", "Rh", "Rh", "Rh", "Rh", "Rh", "Rh", "Rh", "Rh", "Rh", "Rh", "Rh", "Rh", "Rh", "Rh", "Rh", "Rh", "Rh", "Rh", "Rh", "Rh", "Rh", "Rh", "Rh", "Rh", "Rh", "Rh", "Rh", "Rh", "Rh", "Rh", "Rh", "Rh", "Rh", "Rh", "Rh", "Rh", "Rh", "Rh", "Rh"], "cell": [[8.060381, 0.0, 0.0], [0.0, 8.060381, 0.0], [0.0, 0.0, 20.782022]], "positions": [[3.38012, 7.621717, 16.095825], [4.707389, 1.887511, 16.634573], [3.378957, 4.052566, 17.352471], [4.709929, 6.302167, 17.990878], [3.36281, 0.505433, 18.58434], [4.705949, 2.710094, 19.228971], [3.362334, 4.932901, 19.873843], [4.70308, 7.210955, 20.470747], [0.672071, 1.375306, 0.341591], [2.016148, 3.590101, 0.973871], [0.67086, 5.838635, 1.563298], [2.016148, 0.023794, 2.210356], [0.672891, 2.206925, 2.891927], [2.016148, 4.55035, 3.480155], [0.672826, 6.706199, 4.02164], [2.016148, 2.665023, 5.106994], [2.016148, 5.412095, 15.482083], [3.364039, 1.387048, 14.397366], [2.016148, 3.526709, 13.790099], [3.393013, 5.891144, 13.226711], [2.016148, 8.08568, 12.576377], [3.368068, 2.246705, 11.90455], [2.016148, 4.507773, 11.319248], [3.356952, 6.731505, 10.688051], [2.016148, 0.889821, 10.043811], [3.359406, 3.166387, 9.43556], [2.016148, 5.389081, 8.789535], [3.360331, 7.606331, 8.155061], [2.016148, 1.795569, 7.56934], [3.359417, 4.044243, 6.912057], [2.016148, 6.226084, 6.234511], [3.359772, 0.511944, 5.6568], [6.046338, 7.609429, 16.081161], [7.385287, 1.887511, 16.634573], [6.046338, 4.04277, 17.333796], [7.382748, 6.302167, 17.990878], [6.046338, 0.498983, 18.572335], [7.386727, 2.710094, 19.228971], [6.046338, 4.932924, 19.866784], [7.389596, 7.210955, 20.470747], [3.360224, 1.375306, 0.341591], [4.703302, 3.59008, 0.979842], [3.361436, 5.838635, 1.563298], [4.705738, 0.02704, 2.215074], [3.359404, 2.206925, 2.891927], [4.703501, 4.55006, 3.480389], [3.359469, 6.706199, 4.02164], [4.703305, 2.665099, 5.107716], [4.74806, 5.432826, 15.506536], [6.046338, 1.392571, 14.40389], [4.704268, 3.550319, 13.83759], [6.046338, 5.882173, 13.244946], [4.706357, 8.079122, 12.580655], [6.046338, 2.260923, 11.923736], [4.705095, 4.502868, 11.322609], [6.046338, 6.728637, 10.695691], [4.705612, 0.889189, 10.04845], [6.046338, 3.166302, 9.439205], [4.703488, 5.389623, 8.78984], [6.046338, 7.606447, 8.157093], [4.703731, 1.795683, 7.570599], [6.046338, 4.044035, 6.913117], [4.703248, 6.225055, 6.234871], [6.046338, 0.511377, 5.657495], [0.652176, 7.621717, 16.095825], [2.016148, 1.851822, 16.645558], [0.653338, 4.052566, 17.352471], [2.016148, 6.327458, 18.043486], [0.669485, 0.505433, 18.58434], [2.016148, 2.713522, 19.2122], [0.669961, 4.932901, 19.873843], [2.016148, 7.218581, 20.491534], [6.046338, 1.377073, 0.32799], [7.389374, 3.59008, 0.979842], [6.046338, 5.839197, 1.560111], [7.386938, 0.02704, 2.215074], [6.046338, 2.204543, 2.892269], [7.389176, 4.55006, 3.480389], [6.046338, 6.706837, 4.019484], [7.389372, 2.665099, 5.107716], [7.344616, 5.432826, 15.506536], [0.668256, 1.387048, 14.397366], [7.388408, 3.550319, 13.83759], [0.639283, 5.891144, 13.226711], [7.386319, 8.079122, 12.580655], [0.664227, 2.246705, 11.90455], [7.387582, 4.502868, 11.322609], [0.675344, 6.731505, 10.688051], [7.387064, 0.889189, 10.04845], [0.67289, 3.166387, 9.43556], [7.389189, 5.389623, 8.78984], [0.671964, 7.606331, 8.155061], [7.388945, 1.795683, 7.570599], [0.672879, 4.044243, 6.912057], [7.389429, 6.225055, 6.234871], [0.672523, 0.511944, 5.6568]]}, "relaxed_by_dft_angstrom": {"symbols": ["Rh", "Rh", "Rh", "Rh", "Rh", "Rh", "Rh", "Rh", "Rh", "Rh", "Rh", "Rh", "Rh", "Rh", "Rh", "Rh", "Te", "Rh", "Rh", "Rh", "Rh", "Rh", "Rh", "Rh", "Rh", "Rh", "Rh", "Rh", "Rh", "Rh", "Rh", "Rh", "Rh", "Rh", "Rh", "Rh", "Rh", "Rh", "Rh", "Rh", "Rh", "Rh", "Rh", "Rh", "Rh", "Rh", "Rh", "Rh", "Rh", "Rh", "Rh", "Rh", "Rh", "Rh", "Rh", "Rh", "Rh", "Rh", "Rh", "Rh", "Rh", "Rh", "Rh", "Rh", "Rh", "Rh", "Rh", "Rh", "Rh", "Rh", "Rh", "Rh", "Rh", "Rh", "Rh", "Rh", "Rh", "Rh", "Rh", "Rh", "Rh", "Rh", "Rh", "Rh", "Rh", "Rh", "Rh", "Rh", "Rh", "Rh", "Rh", "Rh", "Rh", "Rh", "Rh", "Rh"], "cell": [[8.060381, 0.0, 0.0], [0.0, 8.060381, 0.0], [0.0, 0.0, 20.782022]], "positions": [[3.392172, 7.628024, 16.102933], [4.70994, 1.877091, 16.63653], [3.38083, 4.048156, 17.342099], [4.707181, 6.302613, 17.992732], [3.36131, 0.506477, 18.59166], [4.704778, 2.710172, 19.223872], [3.360917, 4.934371, 19.870073], [4.702912, 7.211885, 20.475674], [0.672235, 1.376007, 0.342601], [2.016148, 3.592429, 0.969284], [0.671227, 5.837936, 1.565317], [2.016148, 0.029049, 2.21889], [0.672864, 2.20915, 2.893261], [2.016148, 4.548859, 3.477282], [0.673155, 6.704562, 4.022533], [2.016148, 2.667368, 5.108511], [2.016148, 5.428781, 15.480354], [3.365765, 1.395533, 14.395975], [2.016148, 3.528667, 13.796994], [3.387455, 5.881123, 13.22546], [2.016148, 8.081782, 12.582224], [3.366678, 2.24671, 11.900066], [2.016148, 4.503002, 11.318104], [3.35884, 6.73047, 10.695335], [2.016148, 0.890702, 10.044751], [3.360397, 3.164316, 9.432026], [2.016148, 5.391758, 8.790363], [3.359312, 7.604983, 8.154681], [2.016148, 1.793261, 7.568903], [3.360003, 4.044909, 6.913065], [2.016148, 6.22568, 6.2334], [3.359233, 0.51351, 5.654863], [6.046338, 7.609285, 16.074496], [7.382736, 1.877091, 16.63653], [6.046338, 4.043431, 17.340022], [7.385496, 6.302613, 17.992732], [6.046338, 0.493796, 18.575562], [7.387898, 2.710172, 19.223872], [6.046338, 4.935232, 19.866724], [7.389764, 7.211885, 20.475674], [3.360061, 1.376007, 0.342601], [4.703089, 3.591998, 0.981398], [3.361068, 5.837936, 1.565317], [4.70577, 0.030696, 2.217172], [3.359431, 2.20915, 2.893261], [4.704456, 4.55117, 3.482541], [3.35914, 6.704562, 4.022533], [4.704295, 2.666319, 5.108129], [4.747446, 5.433157, 15.511044], [6.046338, 1.395653, 14.403431], [4.708854, 3.552619, 13.826535], [6.046338, 5.887549, 13.252271], [4.703919, 8.077339, 12.582464], [6.046338, 2.258375, 11.921935], [4.704117, 4.498057, 11.317494], [6.046338, 6.72729, 10.697886], [4.706841, 0.886682, 10.046535], [6.046338, 3.163092, 9.433545], [4.702877, 5.389868, 8.790965], [6.046338, 7.604142, 8.154833], [4.705516, 1.793262, 7.567533], [6.046338, 4.046603, 6.912992], [4.703054, 6.223351, 6.232168], [6.046338, 0.510314, 5.657203], [0.640123, 7.628024, 16.102933], [2.016148, 1.847679, 16.646271], [0.651465, 4.048156, 17.342099], [2.016148, 6.330414, 18.038449], [0.670985, 0.506477, 18.59166], [2.016148, 2.717382, 19.209475], [0.671378, 4.934371, 19.870073], [2.016148, 7.216749, 20.494439], [6.046338, 1.375816, 0.328886], [7.389587, 3.591998, 0.981398], [6.046338, 5.838665, 1.560799], [7.386906, 0.030696, 2.217172], [6.046338, 2.206766, 2.893251], [7.388221, 4.55117, 3.482541], [6.046338, 6.708443, 4.018124], [7.388381, 2.666319, 5.108129], [7.34523, 5.433157, 15.511044], [0.666531, 1.395533, 14.395975], [7.383822, 3.552619, 13.826535], [0.64484, 5.881123, 13.22546], [7.388758, 8.077339, 12.582464], [0.665617, 2.24671, 11.900066], [7.388559, 4.498057, 11.317494], [0.673455, 6.73047, 10.695335], [7.385836, 0.886682, 10.046535], [0.671899, 3.164316, 9.432026], [7.389799, 5.389868, 8.790965], [0.672983, 7.604983, 8.154681], [7.387161, 1.793262, 7.567533], [0.672292, 4.044909, 6.913065], [7.389622, 6.223351, 6.232168], [0.673062, 0.51351, 5.654863]]}}, {"cell": "Σ9(221) tilt boundary with one Te", "site": "in place of one Rh, 0.1 Å from site 4, with like sites only 2.69 Å apart, 11 neighbours at 2.66–2.80 Å and the next at 3.69", "energy_from_the_grain_eV": -0.309, "k_mesh": [4, 4, 2], "energy_eV": -616435.9370395028, "stress_GPa": [[-1.0124, -0.0, -0.0], [-0.0, -1.8594, -0.0803], [-0.0, -0.0803, -1.9722]], "total_site_moment_bohr_magnetons": 0.0, "start_made_by": "relaxation in the learned potential PET-OMat", "start_angstrom": {"symbols": ["Rh", "Rh", "Rh", "Rh", "Rh", "Rh", "Rh", "Rh", "Rh", "Rh", "Rh", "Rh", "Rh", "Rh", "Rh", "Rh", "Rh", "Rh", "Rh", "Rh", "Rh", "Rh", "Rh", "Rh", "Rh", "Rh", "Rh", "Rh", "Rh", "Rh", "Rh", "Rh", "Rh", "Rh", "Rh", "Rh", "Rh", "Rh", "Rh", "Rh", "Rh", "Rh", "Rh", "Rh", "Rh", "Rh", "Rh", "Rh", "Rh", "Rh", "Rh", "Rh", "Rh", "Rh", "Rh", "Rh", "Rh", "Rh", "Rh", "Rh", "Rh", "Rh", "Rh", "Rh", "Rh", "Rh", "Te", "Rh", "Rh", "Rh", "Rh", "Rh", "Rh", "Rh", "Rh", "Rh", "Rh", "Rh", "Rh", "Rh", "Rh", "Rh", "Rh", "Rh", "Rh", "Rh", "Rh", "Rh", "Rh", "Rh", "Rh", "Rh", "Rh", "Rh", "Rh", "Rh"], "cell": [[8.060381, 0.0, 0.0], [0.0, 8.060381, 0.0], [0.0, 0.0, 20.782022]], "positions": [[3.374205, 7.603843, 16.071454], [4.702941, 1.885581, 16.628553], [3.390732, 4.068411, 17.315301], [4.702941, 6.309016, 17.9851], [3.371568, 0.500963, 18.585233], [4.702941, 2.705756, 19.204649], [3.363171, 4.939745, 19.859919], [4.702941, 7.204708, 20.471929], [0.672751, 1.372725, 0.341916], [2.016045, 3.59487, 0.973502], [0.672751, 5.845796, 1.577029], [2.016291, 0.030051, 2.225203], [0.672751, 2.215046, 2.889078], [2.018124, 4.549501, 3.485187], [0.672751, 6.704269, 4.022954], [2.015743, 2.662781, 5.111191], [2.027934, 5.479903, 15.450792], [3.362661, 1.389924, 14.398944], [2.017264, 3.548172, 13.823666], [3.363769, 5.874106, 13.235191], [2.017201, 8.071811, 12.588317], [3.361459, 2.256289, 11.928701], [2.015281, 4.503916, 11.32724], [3.359962, 6.728038, 10.701703], [2.016746, 0.888437, 10.05604], [3.3605, 3.162791, 9.444936], [2.016264, 5.387089, 8.796419], [3.35989, 7.604475, 8.162773], [2.016385, 1.793043, 7.575878], [3.359375, 4.042319, 6.918349], [2.016028, 6.225578, 6.241199], [3.3601, 0.510375, 5.661735], [6.031678, 7.603843, 16.071454], [7.368504, 1.815659, 16.646358], [6.015151, 4.068411, 17.315301], [7.37472, 6.337924, 17.988949], [6.034314, 0.500963, 18.585233], [7.372807, 2.708438, 19.239772], [6.042711, 4.939745, 19.859919], [7.388841, 7.21512, 20.475887], [3.363684, 1.370631, 0.348231], [4.702941, 3.592744, 0.968084], [3.357275, 5.838054, 1.561593], [4.702941, 0.030549, 2.208875], [3.359825, 2.212096, 2.893741], [4.702941, 4.549575, 3.479001], [3.362871, 6.705202, 4.0232], [4.702941, 2.664626, 5.110852], [4.702941, 5.461204, 15.484993], [6.043221, 1.389924, 14.398944], [4.702941, 3.554551, 13.86096], [6.042113, 5.874106, 13.235191], [4.702941, 8.070494, 12.58576], [6.044423, 2.256289, 11.928701], [4.702941, 4.5032, 11.33484], [6.04592, 6.728038, 10.701703], [4.702941, 0.889027, 10.056715], [6.045382, 3.162791, 9.444936], [4.702941, 5.386657, 8.796973], [6.045992, 7.604475, 8.162773], [4.702941, 1.793469, 7.576423], [6.046508, 4.042319, 6.918349], [4.702941, 6.22431, 6.241421], [6.045783, 0.510375, 5.661735], [0.672751, 7.602748, 16.074668], [2.037379, 1.815659, 16.646358], [0.672751, 4.023573, 17.225759], [2.031163, 6.337924, 17.988949], [0.672751, 0.496722, 18.589841], [2.033075, 2.708438, 19.239772], [0.672751, 4.949177, 19.871769], [2.017042, 7.21512, 20.475887], [6.042198, 1.370631, 0.348231], [7.389837, 3.59487, 0.973502], [6.048607, 5.838054, 1.561593], [7.389592, 0.030051, 2.225203], [6.046058, 2.212096, 2.893741], [7.387759, 4.549501, 3.485187], [6.043011, 6.705202, 4.0232], [7.390139, 2.662781, 5.111191], [7.377948, 5.479903, 15.450792], [0.672751, 1.385436, 14.395398], [7.388618, 3.548172, 13.823666], [0.672751, 5.880858, 13.233636], [7.388681, 8.071811, 12.588317], [0.672751, 2.255184, 11.925437], [7.390601, 4.503916, 11.32724], [0.672751, 6.728508, 10.69818], [7.389136, 0.888437, 10.05604], [0.672751, 3.16168, 9.44241], [7.389618, 5.387089, 8.796419], [0.672751, 7.605336, 8.163165], [7.389498, 1.793043, 7.575878], [0.672751, 4.042334, 6.917349], [7.389854, 6.225578, 6.241199], [0.672751, 0.509086, 5.662211]]}, "relaxed_by_dft_angstrom": {"symbols": ["Rh", "Rh", "Rh", "Rh", "Rh", "Rh", "Rh", "Rh", "Rh", "Rh", "Rh", "Rh", "Rh", "Rh", "Rh", "Rh", "Rh", "Rh", "Rh", "Rh", "Rh", "Rh", "Rh", "Rh", "Rh", "Rh", "Rh", "Rh", "Rh", "Rh", "Rh", "Rh", "Rh", "Rh", "Rh", "Rh", "Rh", "Rh", "Rh", "Rh", "Rh", "Rh", "Rh", "Rh", "Rh", "Rh", "Rh", "Rh", "Rh", "Rh", "Rh", "Rh", "Rh", "Rh", "Rh", "Rh", "Rh", "Rh", "Rh", "Rh", "Rh", "Rh", "Rh", "Rh", "Rh", "Rh", "Te", "Rh", "Rh", "Rh", "Rh", "Rh", "Rh", "Rh", "Rh", "Rh", "Rh", "Rh", "Rh", "Rh", "Rh", "Rh", "Rh", "Rh", "Rh", "Rh", "Rh", "Rh", "Rh", "Rh", "Rh", "Rh", "Rh", "Rh", "Rh", "Rh"], "cell": [[8.060381, 0.0, 0.0], [0.0, 8.060381, 0.0], [0.0, 0.0, 20.782022]], "positions": [[3.377165, 7.609239, 16.071558], [4.702941, 1.875701, 16.631804], [3.397398, 4.067942, 17.322874], [4.702941, 6.310963, 17.982833], [3.372724, 0.498456, 18.589203], [4.702941, 2.698744, 19.207394], [3.360952, 4.940207, 19.855689], [4.702941, 7.20089, 20.477955], [0.672751, 1.371108, 0.347043], [2.014488, 3.593176, 0.971733], [0.672751, 5.84291, 1.578134], [2.015259, 0.02854, 2.228609], [0.672751, 2.218206, 2.889082], [2.017714, 4.547681, 3.482254], [0.672751, 6.703054, 4.023206], [2.016031, 2.662999, 5.111572], [2.026644, 5.477773, 15.455779], [3.363777, 1.396727, 14.396737], [2.017691, 3.551689, 13.818104], [3.359713, 5.875952, 13.241092], [2.018444, 8.073493, 12.59007], [3.363076, 2.256487, 11.924504], [2.015215, 4.505613, 11.324235], [3.358866, 6.729587, 10.705097], [2.0166, 0.889782, 10.055413], [3.360482, 3.163105, 9.442079], [2.017067, 5.387291, 8.796825], [3.359194, 7.604145, 8.162177], [2.01619, 1.792558, 7.574538], [3.358433, 4.043774, 6.918319], [2.016484, 6.22496, 6.239444], [3.360086, 0.511382, 5.660206], [6.028718, 7.609239, 16.071558], [7.373339, 1.814649, 16.647527], [6.008485, 4.067942, 17.322874], [7.370525, 6.345861, 17.985982], [6.033159, 0.498456, 18.589203], [7.370665, 2.704793, 19.238388], [6.044931, 4.940207, 19.855689], [7.391611, 7.212782, 20.476752], [3.365018, 1.36557, 0.352067], [4.702941, 3.592661, 0.967573], [3.356561, 5.83554, 1.56235], [4.702941, 0.029788, 2.215023], [3.358556, 2.213984, 2.893697], [4.702941, 4.546832, 3.477539], [3.36497, 6.702114, 4.024281], [4.702941, 2.667343, 5.11283], [4.702941, 5.455511, 15.485415], [6.042106, 1.396727, 14.396737], [4.702941, 3.553214, 13.852682], [6.04617, 5.875952, 13.241092], [4.702941, 8.068692, 12.588968], [6.042807, 2.256487, 11.924504], [4.702941, 4.507027, 11.333966], [6.047016, 6.729587, 10.705097], [4.702941, 0.887878, 10.055685], [6.045401, 3.163105, 9.442079], [4.702941, 5.387203, 8.797854], [6.046688, 7.604145, 8.162177], [4.702941, 1.792974, 7.575819], [6.04745, 4.043774, 6.918319], [4.702941, 6.225046, 6.24285], [6.045796, 0.511382, 5.660206], [0.672751, 7.601529, 16.06241], [2.032543, 1.814649, 16.647527], [0.672751, 4.023363, 17.226761], [2.035357, 6.345861, 17.985982], [0.672751, 0.501663, 18.588175], [2.035218, 2.704793, 19.238388], [0.672751, 4.947597, 19.859447], [2.014271, 7.212782, 20.476752], [6.040865, 1.36557, 0.352067], [7.391394, 3.593176, 0.971733], [6.049322, 5.83554, 1.56235], [7.390623, 0.02854, 2.228609], [6.047326, 2.213984, 2.893697], [7.388168, 4.547681, 3.482254], [6.040913, 6.702114, 4.024281], [7.389852, 2.662999, 5.111572], [7.379239, 5.477773, 15.455779], [0.672751, 1.390465, 14.391306], [7.388191, 3.551689, 13.818104], [0.672751, 5.882731, 13.242784], [7.387438, 8.073493, 12.59007], [0.672751, 2.255704, 11.923679], [7.390668, 4.505613, 11.324235], [0.672751, 6.729852, 10.699454], [7.389282, 0.889782, 10.055413], [0.672751, 3.162013, 9.440065], [7.388815, 5.387291, 8.796825], [0.672751, 7.605008, 8.165174], [7.389692, 1.792558, 7.574538], [0.672751, 4.044183, 6.915739], [7.389398, 6.22496, 6.239444], [0.672751, 0.507498, 5.662177]]}}, {"cell": "clean Σ5(100) twist boundary", "k_mesh": [4, 4, 2], "energy_eV": -641516.1895458375, "stress_GPa": [[0.8023, 0.0, -0.0], [0.0, 0.8023, -0.0], [-0.0, -0.0, -0.1472]], "total_site_moment_bohr_magnetons": 0.0, "start_made_by": "relaxation in the learned potential PET-OMat", "start_angstrom": {"symbols": ["Rh", "Rh", "Rh", "Rh", "Rh", "Rh", "Rh", "Rh", "Rh", "Rh", "Rh", "Rh", "Rh", "Rh", "Rh", "Rh", "Rh", "Rh", "Rh", "Rh", "Rh", "Rh", "Rh", "Rh", "Rh", "Rh", "Rh", "Rh", "Rh", "Rh", "Rh", "Rh", "Rh", "Rh", "Rh", "Rh", "Rh", "Rh", "Rh", "Rh", "Rh", "Rh", "Rh", "Rh", "Rh", "Rh", "Rh", "Rh", "Rh", "Rh", "Rh", "Rh", "Rh", "Rh", "Rh", "Rh", "Rh", "Rh", "Rh", "Rh", "Rh", "Rh", "Rh", "Rh", "Rh", "Rh", "Rh", "Rh", "Rh", "Rh", "Rh", "Rh", "Rh", "Rh", "Rh", "Rh", "Rh", "Rh", "Rh", "Rh", "Rh", "Rh", "Rh", "Rh", "Rh", "Rh", "Rh", "Rh", "Rh", "Rh", "Rh", "Rh", "Rh", "Rh", "Rh", "Rh", "Rh", "Rh", "Rh", "Rh"], "cell": [[8.060381, -2.686794, 0.0], [2.686794, 8.060381, 0.0], [0.0, 0.0, 19.503282]], "positions": [[8.083359, 2.701958, 15.791338], [2.668111, 2.695696, 15.791338], [2.692072, 5.36479, 15.791338], [8.062528, -2.67476, 15.519738], [8.059397, 0.032864, 15.791338], [9.422802, 4.045449, 17.599945], [4.035563, 4.025347, 17.599945], [6.715907, 1.372307, 17.599945], [1.328668, 1.352205, 17.599945], [1.345544, 4.042224, 17.627482], [0.002148, 0.012033, 0.010569], [8.048191, 0.004111, 0.010569], [8.054606, 2.713164, 0.010569], [2.696864, 2.68449, 0.010569], [2.703279, 5.393543, 0.010569], [1.328668, 1.352205, 1.924476], [1.345544, 4.042224, 1.896938], [9.422802, 4.045449, 1.924476], [4.035563, 4.025347, 1.924476], [6.715907, 1.372307, 1.924476], [2.668111, 2.695696, 3.733082], [2.692072, 5.36479, 3.733082], [5.375735, 2.698827, 4.004682], [8.059397, 0.032864, 3.733082], [8.083359, 2.701958, 3.733082], [2.972624, 6.206444, 13.484723], [7.778846, -0.80879, 13.484723], [7.241705, 2.98251, 13.484723], [9.405925, 1.35543, 13.756323], [3.509765, 2.415144, 13.484723], [7.537876, 1.098317, 11.676117], [1.602657, 2.174174, 11.676117], [9.148812, 3.22348, 11.676117], [3.213594, 4.299337, 11.676117], [5.375735, 2.698827, 11.64858], [9.405925, 1.35543, 9.76221], [3.480039, 2.423431, 9.76221], [2.964337, 6.176718, 9.76221], [7.787133, -0.779064, 9.76221], [7.271431, 2.974223, 9.76221], [3.213594, 4.299337, 7.848304], [8.062528, -2.67476, 7.875841], [7.537876, 1.098317, 7.848304], [1.602657, 2.174174, 7.848304], [9.148812, 3.22348, 7.848304], [7.778846, -0.80879, 6.039697], [7.241705, 2.98251, 6.039697], [9.405925, 1.35543, 5.768097], [3.509765, 2.415144, 6.039697], [2.972624, 6.206444, 6.039697], [2.709772, 0.015165, 15.791338], [8.041698, 5.382489, 15.791338], [5.378866, -0.008797, 15.791338], [5.375735, 2.698827, 15.519738], [5.372603, 5.406451, 15.791338], [4.049214, 1.358655, 17.599945], [6.722357, -1.34824, 17.599945], [4.029113, 6.745894, 17.599945], [6.702255, 4.038999, 17.599945], [4.032338, -1.331364, 17.627482], [5.375735, 2.698827, 0.010569], [5.361397, 5.377698, 0.010569], [2.681018, 0.026371, 0.010569], [8.070451, 5.371283, 0.010569], [5.390072, 0.019956, 0.010569], [6.702255, 4.038999, 1.924476], [4.032338, -1.331364, 1.896938], [4.049214, 1.358655, 1.924476], [6.722357, -1.34824, 1.924476], [4.029113, 6.745894, 1.924476], [8.041698, 5.382489, 3.733082], [5.378866, -0.008797, 3.733082], [8.062528, -2.67476, 4.004682], [5.372603, 5.406451, 3.733082], [2.709772, 0.015165, 3.733082], [5.659418, 0.832857, 13.484723], [5.092052, 4.564797, 13.484723], [1.868117, 0.295716, 13.484723], [4.032338, -1.331364, 13.756323], [8.883352, 5.101938, 13.484723], [4.851082, 6.471904, 11.676117], [6.976245, 4.860968, 11.676117], [3.775225, 0.536686, 11.676117], [5.900388, -1.07425, 11.676117], [8.062528, -2.67476, 11.64858], [4.032338, -1.331364, 9.76221], [8.853626, 5.110225, 9.76221], [5.65113, 0.803131, 9.76221], [5.100339, 4.594523, 9.76221], [1.897844, 0.287429, 9.76221], [5.900388, -1.07425, 7.848304], [5.375735, 2.698827, 7.875841], [4.851082, 6.471904, 7.848304], [6.976245, 4.860968, 7.848304], [3.775225, 0.536686, 7.848304], [5.092052, 4.564797, 6.039697], [1.868117, 0.295716, 6.039697], [4.032338, -1.331364, 5.768097], [8.883352, 5.101938, 6.039697], [5.659418, 0.832857, 6.039697]]}, "relaxed_by_dft_angstrom": {"symbols": ["Rh", "Rh", "Rh", "Rh", "Rh", "Rh", "Rh", "Rh", "Rh", "Rh", "Rh", "Rh", "Rh", "Rh", "Rh", "Rh", "Rh", "Rh", "Rh", "Rh", "Rh", "Rh", "Rh", "Rh", "Rh", "Rh", "Rh", "Rh", "Rh", "Rh", "Rh", "Rh", "Rh", "Rh", "Rh", "Rh", "Rh", "Rh", "Rh", "Rh", "Rh", "Rh", "Rh", "Rh", "Rh", "Rh", "Rh", "Rh", "Rh", "Rh", "Rh", "Rh", "Rh", "Rh", "Rh", "Rh", "Rh", "Rh", "Rh", "Rh", "Rh", "Rh", "Rh", "Rh", "Rh", "Rh", "Rh", "Rh", "Rh", "Rh", "Rh", "Rh", "Rh", "Rh", "Rh", "Rh", "Rh", "Rh", "Rh", "Rh", "Rh", "Rh", "Rh", "Rh", "Rh", "Rh", "Rh", "Rh", "Rh", "Rh", "Rh", "Rh", "Rh", "Rh", "Rh", "Rh", "Rh", "Rh", "Rh", "Rh"], "cell": [[8.060381, -2.686794, 0.0], [2.686794, 8.060381, 0.0], [0.0, 0.0, 19.503282]], "positions": [[8.09272, 2.694908, 15.78222], [2.65875, 2.702746, 15.78222], [2.685023, 5.35543, 15.78222], [8.062528, -2.674761, 15.528626], [8.066447, 0.042224, 15.78222], [9.417969, 4.045945, 17.601695], [4.03606, 4.030181, 17.601695], [6.71541, 1.367473, 17.601695], [1.333501, 1.351709, 17.601695], [1.345544, 4.042224, 17.639641], [0.002147, 0.012033, 0.010569], [8.04953, 7.3e-05, 0.010569], [8.050569, 2.711825, 0.010569], [2.700901, 2.685829, 0.010569], [2.701939, 5.397581, 0.010569], [1.333501, 1.351709, 1.922726], [1.345544, 4.042224, 1.884779], [9.417969, 4.045945, 1.922726], [4.03606, 4.030181, 1.922726], [6.71541, 1.367473, 1.922726], [2.65875, 2.702746, 3.7422], [2.685023, 5.35543, 3.7422], [5.375735, 2.698827, 3.995795], [8.066447, 0.042224, 3.7422], [8.09272, 2.694908, 3.7422], [2.9726, 6.218163, 13.493841], [7.778869, -0.820509, 13.493841], [7.229986, 2.982486, 13.493841], [9.405925, 1.35543, 13.747436], [3.521483, 2.415168, 13.493841], [7.535373, 1.094152, 11.674367], [1.606822, 2.171672, 11.674367], [9.144648, 3.225982, 11.674367], [3.216097, 4.303502, 11.674367], [5.375735, 2.698827, 11.63642], [9.405925, 1.35543, 9.76221], [3.477612, 2.426925, 9.76221], [2.960843, 6.174292, 9.76221], [7.790626, -0.776638, 9.76221], [7.273857, 2.970729, 9.76221], [3.216097, 4.303502, 7.850054], [8.062528, -2.674761, 7.888], [7.535373, 1.094152, 7.850054], [1.606822, 2.171672, 7.850054], [9.144648, 3.225982, 7.850054], [7.778869, -0.820509, 6.030579], [7.229986, 2.982486, 6.030579], [9.405925, 1.35543, 5.776985], [3.521483, 2.415168, 6.030579], [2.9726, 6.218163, 6.030579], [2.719132, 0.008115, 15.78222], [8.032337, 5.389539, 15.78222], [5.371816, -0.018158, 15.78222], [5.375735, 2.698827, 15.528626], [5.379654, 5.415812, 15.78222], [4.044381, 1.359152, 17.601695], [6.722853, -1.343407, 17.601695], [4.028616, 6.741061, 17.601695], [6.707088, 4.038502, 17.601695], [4.032338, -1.331364, 17.639641], [5.375735, 2.698827, 0.010569], [5.362737, 5.373661, 0.010569], [2.676981, 0.025032, 0.010569], [8.074489, 5.372622, 0.010569], [5.388733, 0.023993, 0.010569], [6.707088, 4.038502, 1.922726], [4.032338, -1.331364, 1.884779], [4.044381, 1.359152, 1.922726], [6.722853, -1.343407, 1.922726], [4.028616, 6.741061, 1.922726], [8.032337, 5.389539, 3.7422], [5.371816, -0.018158, 3.7422], [8.062528, -2.674761, 3.995795], [5.379654, 5.415812, 3.7422], [2.719132, 0.008115, 3.7422], [5.659394, 0.844576, 13.493841], [5.092076, 4.553078, 13.493841], [1.856399, 0.295693, 13.493841], [4.032338, -1.331364, 13.747436], [8.895071, 5.101961, 13.493841], [4.84858, 6.46774, 11.674367], [6.98041, 4.858465, 11.674367], [3.77106, 0.539189, 11.674367], [5.90289, -1.070086, 11.674367], [8.062528, -2.674761, 11.63642], [4.032338, -1.331364, 9.76221], [8.8512, 5.113719, 9.76221], [5.647637, 0.800705, 9.76221], [5.103833, 4.596949, 9.76221], [1.90027, 0.283935, 9.76221], [5.90289, -1.070086, 7.850054], [5.375735, 2.698827, 7.888], [4.84858, 6.46774, 7.850054], [6.98041, 4.858465, 7.850054], [3.77106, 0.539189, 7.850054], [5.092076, 4.553078, 6.030579], [1.856399, 0.295693, 6.030579], [4.032338, -1.331364, 5.776985], [8.895071, 5.101961, 6.030579], [5.659394, 0.844576, 6.030579]]}}, {"cell": "Σ5(100) twist boundary with one Te", "site": "in place of one Rh, 0.1 Å from site 1, with like sites only 2.46 Å apart, 10 neighbours at 2.50–2.82 Å and the next at 3.48", "energy_from_the_grain_eV": -0.877, "k_mesh": [4, 4, 2], "energy_eV": -642096.3052960755, "stress_GPa": [[-0.3187, 0.0547, 0.0291], [0.0547, -0.1988, -0.1865], [0.0291, -0.1865, -1.3621]], "total_site_moment_bohr_magnetons": 0.0, "start_made_by": "relaxation in the learned potential PET-OMat", "start_angstrom": {"symbols": ["Rh", "Rh", "Rh", "Rh", "Rh", "Rh", "Rh", "Rh", "Rh", "Rh", "Rh", "Rh", "Rh", "Rh", "Rh", "Rh", "Rh", "Rh", "Rh", "Rh", "Rh", "Rh", "Rh", "Rh", "Rh", "Rh", "Rh", "Rh", "Rh", "Rh", "Rh", "Rh", "Rh", "Rh", "Rh", "Rh", "Rh", "Rh", "Rh", "Rh", "Rh", "Rh", "Rh", "Rh", "Rh", "Rh", "Rh", "Rh", "Rh", "Rh", "Rh", "Rh", "Rh", "Rh", "Rh", "Rh", "Rh", "Rh", "Rh", "Rh", "Rh", "Rh", "Rh", "Rh", "Rh", "Rh", "Rh", "Rh", "Rh", "Rh", "Rh", "Rh", "Rh", "Rh", "Te", "Rh", "Rh", "Rh", "Rh", "Rh", "Rh", "Rh", "Rh", "Rh", "Rh", "Rh", "Rh", "Rh", "Rh", "Rh", "Rh", "Rh", "Rh", "Rh", "Rh", "Rh", "Rh", "Rh", "Rh", "Rh"], "cell": [[8.060381, -2.686794, 0.0], [2.686794, 8.060381, 0.0], [0.0, 0.0, 19.503282]], "positions": [[8.105174, 2.686241, 15.775667], [2.666258, 2.690929, 15.780496], [2.699466, 5.347234, 15.775678], [8.069546, -2.678578, 15.529802], [8.078986, 0.034058, 15.785911], [9.427484, 4.040976, 17.594032], [4.049166, 4.020688, 17.590268], [6.732518, 1.352775, 17.597486], [1.344564, 1.341814, 17.598625], [1.364998, 4.036143, 17.633501], [0.016723, -0.001666, 0.001184], [8.057135, -0.001698, -0.002807], [8.064879, 2.700064, -0.001594], [2.716729, 2.678709, -0.000296], [2.703053, 5.3784, -0.010656], [1.333678, 1.362041, 1.889139], [1.365891, 4.041377, 1.874292], [9.42084, 4.034535, 1.915053], [4.046851, 4.028798, 1.915772], [6.736174, 1.34734, 1.91521], [2.669549, 2.734234, 3.760769], [2.693923, 5.35834, 3.752911], [5.383881, 2.66927, 4.009975], [8.097972, 0.037473, 3.739521], [8.097555, 2.679503, 3.741792], [2.962021, 6.235939, 13.497381], [7.766978, -0.805874, 13.499386], [7.218502, 2.999718, 13.503501], [9.400661, 1.36683, 13.750613], [3.513427, 2.430255, 13.493518], [7.523224, 1.110676, 11.686264], [1.596083, 2.188571, 11.685037], [9.134277, 3.241399, 11.685671], [3.203284, 4.319905, 11.684283], [5.36514, 2.717184, 11.645145], [9.389773, 1.376327, 9.77705], [3.46413, 2.44408, 9.775675], [2.948953, 6.193941, 9.776602], [7.778624, -0.756363, 9.776683], [7.264038, 2.989409, 9.778063], [3.201988, 4.32971, 7.875261], [8.036633, -2.655318, 7.914636], [7.522338, 1.114489, 7.865438], [1.589108, 2.206621, 7.87637], [9.130943, 3.243663, 7.86497], [7.754511, -0.79524, 6.036466], [7.218083, 3.001817, 6.03363], [9.39418, 1.368881, 5.794871], [3.522136, 2.448425, 6.069243], [2.959802, 6.227517, 6.045841], [2.730658, -0.001107, 15.779971], [8.040461, 5.382616, 15.783686], [5.383843, -0.02588, 15.777119], [5.38174, 2.694434, 15.530975], [5.393795, 5.410564, 15.783693], [4.056831, 1.350761, 17.5965], [6.735666, -1.352923, 17.594298], [4.04034, 6.731806, 17.597912], [6.714192, 4.023701, 17.596758], [4.046018, -1.339632, 17.63754], [5.397413, 2.696605, -0.008424], [5.371238, 5.364499, 0.001255], [2.689474, 0.016193, 0.003711], [8.097273, 5.35226, -0.007189], [5.402442, 0.016219, 0.001405], [6.718564, 4.011363, 1.905676], [4.069423, -1.367063, 1.839302], [4.082184, 1.37419, 1.89027], [6.738672, -1.35941, 1.911348], [4.020155, 6.721831, 1.89891], [8.03144, 5.364914, 3.739747], [5.434448, -0.043379, 3.763399], [8.006573, -2.679673, 4.000023], [5.404097, 5.351853, 3.742929], [2.762719, -0.020495, 3.789461], [5.647643, 0.860235, 13.49787], [5.07845, 4.568283, 13.499406], [1.846881, 0.313598, 13.503756], [4.026013, -1.320366, 13.750995], [8.886915, 5.117394, 13.496032], [4.837197, 6.485465, 11.685084], [6.970417, 4.875143, 11.685883], [3.76069, 0.554786, 11.683104], [5.890239, -1.054679, 11.685086], [8.052468, -2.655601, 11.645859], [4.019254, -1.312497, 9.775734], [8.839265, 5.131071, 9.778627], [5.637673, 0.819344, 9.775989], [5.09275, 4.616355, 9.780823], [1.887678, 0.301687, 9.77216], [5.891692, -1.051868, 7.866584], [5.369404, 2.721436, 7.913872], [4.834082, 6.479177, 7.871841], [6.97293, 4.86998, 7.87224], [3.760106, 0.560383, 7.873638], [5.077668, 4.565375, 6.060303], [1.819585, 0.332705, 6.068387], [4.051822, -1.349012, 5.826883], [8.886324, 5.114429, 6.047177], [5.643351, 0.875457, 6.057895]]}, "relaxed_by_dft_angstrom": {"symbols": ["Rh", "Rh", "Rh", "Rh", "Rh", "Rh", "Rh", "Rh", "Rh", "Rh", "Rh", "Rh", "Rh", "Rh", "Rh", "Rh", "Rh", "Rh", "Rh", "Rh", "Rh", "Rh", "Rh", "Rh", "Rh", "Rh", "Rh", "Rh", "Rh", "Rh", "Rh", "Rh", "Rh", "Rh", "Rh", "Rh", "Rh", "Rh", "Rh", "Rh", "Rh", "Rh", "Rh", "Rh", "Rh", "Rh", "Rh", "Rh", "Rh", "Rh", "Rh", "Rh", "Rh", "Rh", "Rh", "Rh", "Rh", "Rh", "Rh", "Rh", "Rh", "Rh", "Rh", "Rh", "Rh", "Rh", "Rh", "Rh", "Rh", "Rh", "Rh", "Rh", "Rh", "Rh", "Te", "Rh", "Rh", "Rh", "Rh", "Rh", "Rh", "Rh", "Rh", "Rh", "Rh", "Rh", "Rh", "Rh", "Rh", "Rh", "Rh", "Rh", "Rh", "Rh", "Rh", "Rh", "Rh", "Rh", "Rh", "Rh"], "cell": [[8.060381, -2.686794, 0.0], [2.686794, 8.060381, 0.0], [0.0, 0.0, 19.503282]], "positions": [[8.102627, 2.684309, 15.776153], [2.667415, 2.687274, 15.780743], [2.700237, 5.342925, 15.772183], [8.070136, -2.678518, 15.536636], [8.077017, 0.031558, 15.788302], [9.430097, 4.036319, 17.589754], [4.047361, 4.016986, 17.591127], [6.728506, 1.354331, 17.597111], [1.342597, 1.339748, 17.598841], [1.361621, 4.031632, 17.632595], [0.013846, -0.006181, -0.000137], [8.054154, -0.002065, -0.000857], [8.064613, 2.698791, -0.003269], [2.712479, 2.675922, -0.000605], [2.701432, 5.373281, -0.010782], [1.329125, 1.360728, 1.88535], [1.365874, 4.040506, 1.877205], [9.421749, 4.033112, 1.916545], [4.042469, 4.023153, 1.914169], [6.734351, 1.347944, 1.917197], [2.671623, 2.730436, 3.761736], [2.693695, 5.360045, 3.756606], [5.379365, 2.65992, 4.005481], [8.098438, 0.03278, 3.739071], [8.097655, 2.675875, 3.743372], [2.960387, 6.237915, 13.498562], [7.766683, -0.800968, 13.500094], [7.221184, 3.001705, 13.502933], [9.398219, 1.367873, 13.744619], [3.512752, 2.435, 13.492926], [7.524593, 1.113041, 11.686909], [1.596054, 2.190013, 11.685205], [9.136115, 3.244835, 11.684771], [3.204267, 4.322591, 11.681941], [5.364759, 2.720922, 11.64555], [9.389275, 1.379006, 9.776414], [3.463054, 2.445117, 9.777538], [2.94991, 6.198726, 9.776583], [7.777945, -0.755126, 9.772786], [7.264919, 2.991929, 9.777477], [3.205193, 4.333763, 7.88135], [8.043826, -2.650643, 7.903183], [7.524578, 1.119019, 7.866535], [1.58762, 2.207853, 7.873751], [9.131403, 3.247394, 7.865423], [7.746687, -0.785921, 6.038671], [7.222207, 3.006624, 6.033403], [9.396892, 1.369348, 5.798525], [3.518869, 2.457285, 6.078191], [2.961549, 6.224944, 6.047271], [2.728007, -0.00404, 15.781499], [8.043171, 5.381639, 15.783421], [5.385183, -0.02583, 15.779015], [5.38306, 2.694332, 15.533553], [5.396113, 5.405902, 15.785773], [4.055601, 1.348804, 17.597215], [6.733557, -1.354359, 17.597858], [4.039772, 6.728497, 17.598306], [6.714935, 4.02326, 17.597609], [4.045166, -1.340481, 17.636353], [5.394974, 2.693861, -0.002133], [5.372069, 5.359341, -0.001155], [2.68873, 0.013072, 0.003361], [8.09792, 5.348148, -0.007776], [5.402049, 0.014622, 0.004384], [6.716862, 4.012056, 1.905898], [4.070003, -1.374218, 1.838159], [4.083044, 1.368647, 1.894313], [6.736649, -1.363612, 1.907446], [4.016277, 6.719784, 1.896322], [8.024089, 5.358241, 3.744872], [5.447205, -0.050688, 3.771259], [8.006157, -2.685832, 4.00186], [5.396979, 5.339579, 3.744893], [2.756378, -0.028229, 3.766553], [5.646454, 0.862407, 13.499053], [5.078511, 4.572783, 13.499568], [1.8491, 0.316422, 13.506155], [4.026516, -1.318718, 13.745431], [8.887257, 5.120445, 13.495614], [4.837054, 6.488252, 11.685008], [6.969854, 4.878946, 11.686081], [3.760361, 0.557266, 11.683424], [5.891639, -1.051033, 11.684704], [8.053488, -2.65169, 11.647499], [4.020947, -1.308527, 9.775134], [8.839877, 5.133139, 9.779298], [5.63936, 0.822003, 9.776847], [5.094406, 4.618144, 9.780923], [1.887219, 0.303229, 9.771465], [5.890011, -1.052341, 7.868086], [5.369281, 2.725421, 7.915316], [4.83772, 6.485908, 7.869649], [6.971475, 4.875994, 7.870154], [3.764002, 0.563608, 7.874219], [5.079926, 4.566969, 6.063176], [1.834374, 0.335186, 6.060119], [4.053459, -1.347909, 5.820196], [8.895241, 5.120541, 6.049611], [5.643084, 0.882096, 6.058103]]}}, {"cell": "Σ5(100) twist boundary with one Te", "site": "in place of one Rh, 0.0 Å from site 2, 12 neighbours at 2.78–2.88 Å and the next at 3.79", "energy_from_the_grain_eV": -0.653, "k_mesh": [4, 4, 2], "energy_eV": -642096.073153713, "stress_GPa": [[-0.2579, 0.0, -0.0], [0.0, -0.2579, -0.0], [-0.0, -0.0, -1.6205]], "total_site_moment_bohr_magnetons": 0.0, "start_made_by": "relaxation in the learned potential PET-OMat", "start_angstrom": {"symbols": ["Rh", "Rh", "Rh", "Rh", "Rh", "Rh", "Rh", "Rh", "Rh", "Rh", "Rh", "Rh", "Rh", "Rh", "Rh", "Rh", "Rh", "Rh", "Rh", "Rh", "Rh", "Rh", "Rh", "Rh", "Rh", "Rh", "Rh", "Rh", "Rh", "Rh", "Rh", "Rh", "Rh", "Rh", "Rh", "Rh", "Rh", "Rh", "Rh", "Rh", "Rh", "Rh", "Rh", "Rh", "Rh", "Rh", "Rh", "Rh", "Rh", "Rh", "Rh", "Rh", "Rh", "Rh", "Rh", "Rh", "Rh", "Rh", "Rh", "Rh", "Rh", "Rh", "Rh", "Rh", "Rh", "Rh", "Rh", "Rh", "Rh", "Rh", "Rh", "Rh", "Rh", "Rh", "Rh", "Rh", "Rh", "Rh", "Rh", "Rh", "Rh", "Rh", "Rh", "Rh", "Rh", "Rh", "Rh", "Rh", "Rh", "Rh", "Rh", "Rh", "Rh", "Rh", "Rh", "Rh", "Rh", "Te", "Rh", "Rh"], "cell": [[8.060381, -2.686794, 0.0], [2.686794, 8.060381, 0.0], [0.0, 0.0, 19.503282]], "positions": [[8.094971, 2.699689, 15.784158], [2.657932, 2.704903, 15.784158], [2.687052, 5.357364, 15.784158], [8.063245, -2.671292, 15.534903], [8.065852, 0.047228, 15.784158], [9.418554, 4.049096, 17.598717], [4.036459, 4.033782, 17.598717], [6.716445, 1.37081, 17.598717], [1.33435, 1.355496, 17.598717], [1.346261, 4.045693, 17.632886], [0.002864, 0.015502, -0.000531], [8.056126, 0.002548, 0.003971], [8.050292, 2.709415, 0.003971], [2.702611, 2.695177, 0.003971], [2.696778, 5.402044, 0.003971], [1.326492, 1.367751, 1.904866], [1.346261, 4.045693, 1.886647], [9.426412, 4.036841, 1.904866], [4.024204, 4.025924, 1.904866], [6.7287, 1.378668, 1.904866], [2.662229, 2.703159, 3.744145], [2.688796, 5.361661, 3.744145], [5.376452, 2.702296, 3.994131], [8.064108, 0.042931, 3.744145], [8.090674, 2.701434, 3.744145], [2.975232, 6.222337, 13.504372], [7.777671, -0.817745, 13.504372], [7.229998, 2.98787, 13.504372], [9.406642, 1.358899, 13.760089], [3.522904, 2.416721, 13.504372], [7.536476, 1.102948, 11.69175], [1.602212, 2.175527, 11.69175], [9.150692, 3.229065, 11.69175], [3.216429, 4.301644, 11.69175], [5.376452, 2.702296, 11.655286], [9.406642, 1.358899, 9.783885], [3.475641, 2.440499, 9.789273], [2.951454, 6.175073, 9.789273], [7.801449, -0.770481, 9.789273], [7.277262, 2.964093, 9.789273], [3.213183, 4.301309, 7.873549], [8.063245, -2.671292, 7.910789], [7.539722, 1.103282, 7.873549], [1.601878, 2.178772, 7.873549], [9.151026, 3.225819, 7.873549], [7.775897, -0.811916, 6.043649], [7.235827, 2.989644, 6.043649], [9.406642, 1.358899, 5.781221], [3.517075, 2.414948, 6.043649], [2.977005, 6.216508, 6.043649], [2.72084, 0.01097, 15.785913], [8.032062, 5.393621, 15.785913], [5.37192, -0.01568, 15.785913], [5.376452, 2.702296, 15.534903], [5.380985, 5.420272, 15.785913], [4.044963, 1.363467, 17.598914], [6.724415, -1.339803, 17.598914], [4.028487, 6.744394, 17.598914], [6.70794, 4.041125, 17.598914], [4.033055, -1.327895, 17.638836], [5.376452, 2.702296, -0.000531], [5.360408, 5.375689, 0.003202], [2.676258, 0.031546, 0.003202], [8.076647, 5.373045, 0.003202], [5.392496, 0.028903, 0.003202], [6.710001, 4.031577, 1.902682], [4.033055, -1.327895, 1.852958], [4.042902, 1.373015, 1.902682], [6.733963, -1.337742, 1.902682], [4.018939, 6.742333, 1.902682], [8.050599, 5.386754, 3.695925], [5.378787, 0.002856, 3.695925], [8.063245, -2.671292, 3.994131], [5.374118, 5.401735, 3.695925], [2.702304, 0.017838, 3.695925], [5.66134, 0.848359, 13.505416], [5.091564, 4.556233, 13.505416], [1.856802, 0.300391, 13.505416], [4.033055, -1.327895, 13.757515], [8.896102, 5.104201, 13.505416], [4.848698, 6.47146, 11.690885], [6.980876, 4.861334, 11.690885], [3.772029, 0.543257, 11.690885], [5.904206, -1.066869, 11.690885], [8.063245, -2.671292, 11.655286], [4.033055, -1.327895, 9.786159], [8.853577, 5.115728, 9.786551], [5.649814, 0.805834, 9.786551], [5.103091, 4.598757, 9.786551], [1.899327, 0.288863, 9.786551], [5.929576, -1.059818, 7.902262], [5.376452, 2.702296, 7.910789], [4.823328, 6.46441, 7.902262], [6.987926, 4.835964, 7.902262], [3.764979, 0.568627, 7.902262], [5.069745, 4.533484, 6.035934], [1.834053, 0.32221, 6.035934], [4.033055, -1.327895, 5.724952], [8.918852, 5.082381, 6.035934], [5.68316, 0.871108, 6.035934]]}, "relaxed_by_dft_angstrom": {"symbols": ["Rh", "Rh", "Rh", "Rh", "Rh", "Rh", "Rh", "Rh", "Rh", "Rh", "Rh", "Rh", "Rh", "Rh", "Rh", "Rh", "Rh", "Rh", "Rh", "Rh", "Rh", "Rh", "Rh", "Rh", "Rh", "Rh", "Rh", "Rh", "Rh", "Rh", "Rh", "Rh", "Rh", "Rh", "Rh", "Rh", "Rh", "Rh", "Rh", "Rh", "Rh", "Rh", "Rh", "Rh", "Rh", "Rh", "Rh", "Rh", "Rh", "Rh", "Rh", "Rh", "Rh", "Rh", "Rh", "Rh", "Rh", "Rh", "Rh", "Rh", "Rh", "Rh", "Rh", "Rh", "Rh", "Rh", "Rh", "Rh", "Rh", "Rh", "Rh", "Rh", "Rh", "Rh", "Rh", "Rh", "Rh", "Rh", "Rh", "Rh", "Rh", "Rh", "Rh", "Rh", "Rh", "Rh", "Rh", "Rh", "Rh", "Rh", "Rh", "Rh", "Rh", "Rh", "Rh", "Rh", "Rh", "Te", "Rh", "Rh"], "cell": [[8.060381, -2.686794, 0.0], [2.686794, 8.060381, 0.0], [0.0, 0.0, 19.503282]], "positions": [[8.092648, 2.699959, 15.785355], [2.660256, 2.704633, 15.785355], [2.687321, 5.359688, 15.785355], [8.063245, -2.671292, 15.539449], [8.065582, 0.044904, 15.785355], [9.418245, 4.049936, 17.599026], [4.037299, 4.034091, 17.599026], [6.715605, 1.370501, 17.599026], [1.334659, 1.354655, 17.599026], [1.346261, 4.045693, 17.630922], [0.002864, 0.015502, 0.003981], [8.056555, 0.004378, 0.005293], [8.052121, 2.708986, 0.005293], [2.700782, 2.695606, 0.005293], [2.696349, 5.400214, 0.005293], [1.329641, 1.364909, 1.905695], [1.346261, 4.045693, 1.888891], [9.423263, 4.039683, 1.905695], [4.027045, 4.029072, 1.905695], [6.725858, 1.37552, 1.905695], [2.667883, 2.706726, 3.743886], [2.685228, 5.367315, 3.743886], [5.376452, 2.702296, 3.996531], [8.067675, 0.037277, 3.743886], [8.085021, 2.697866, 3.743886], [2.972976, 6.221052, 13.504001], [7.779928, -0.81646, 13.504001], [7.231283, 2.985613, 13.504001], [9.406642, 1.358899, 13.758304], [3.521621, 2.418978, 13.504001], [7.53619, 1.10083, 11.691111], [1.60433, 2.17524, 11.691111], [9.148574, 3.229351, 11.691111], [3.216714, 4.303762, 11.691111], [5.376452, 2.702296, 11.652132], [9.406642, 1.358899, 9.790053], [3.478688, 2.44049, 9.7858], [2.951464, 6.178119, 9.7858], [7.80144, -0.773528, 9.7858], [7.274216, 2.964101, 9.7858], [3.21583, 4.300847, 7.878683], [8.063245, -2.671292, 7.90586], [7.537074, 1.103745, 7.878683], [1.601415, 2.176124, 7.878683], [9.151489, 3.228468, 7.878683], [7.772167, -0.799307, 6.045352], [7.248437, 2.993374, 6.045352], [9.406642, 1.358899, 5.787532], [3.504467, 2.411218, 6.045352], [2.980736, 6.203898, 6.045352], [2.720722, 0.011971, 15.78541], [8.032182, 5.392621, 15.78541], [5.37292, -0.015562, 15.78541], [5.376452, 2.702296, 15.539449], [5.379983, 5.420154, 15.78541], [4.045861, 1.363564, 17.599265], [6.724514, -1.3407, 17.599265], [4.02839, 6.745292, 17.599265], [6.707043, 4.041027, 17.599265], [4.033055, -1.327895, 17.637147], [5.376452, 2.702296, 0.003981], [5.35953, 5.376139, 0.001268], [2.676707, 0.032424, 0.001268], [8.076196, 5.372168, 0.001268], [5.393374, 0.028453, 0.001268], [6.709677, 4.033479, 1.90344], [4.033055, -1.327895, 1.853954], [4.043226, 1.371112, 1.90344], [6.732062, -1.338066, 1.90344], [4.020842, 6.742658, 1.90344], [8.054047, 5.386894, 3.699825], [5.378647, 0.006304, 3.699825], [8.063245, -2.671292, 3.996531], [5.374257, 5.398288, 3.699825], [2.698856, 0.017698, 3.699825], [5.659181, 0.848146, 13.50458], [5.093723, 4.556446, 13.50458], [1.857015, 0.298231, 13.50458], [4.033055, -1.327895, 13.750315], [8.895889, 5.10636, 13.50458], [4.847651, 6.47228, 11.689214], [6.980055, 4.860288, 11.689214], [3.772849, 0.544304, 11.689214], [5.905253, -1.067689, 11.689214], [8.063245, -2.671292, 11.652132], [4.033055, -1.327895, 9.779854], [8.853509, 5.115449, 9.785318], [5.650092, 0.805765, 9.785318], [5.102811, 4.598826, 9.785318], [1.899395, 0.289143, 9.785318], [5.927712, -1.066292, 7.895968], [5.376452, 2.702296, 7.90586], [4.825192, 6.470884, 7.895968], [6.981451, 4.837829, 7.895968], [3.771452, 0.566762, 7.895968], [5.057056, 4.52373, 6.031476], [1.824298, 0.334898, 6.031476], [4.033055, -1.327895, 5.7461], [8.928606, 5.069693, 6.031476], [5.695848, 0.880862, 6.031476]]}}], "run_times": ["r²SCAN equation of state in the DFT code (1 atoms): 7 s on 16 vCPUs (AMD EPYC).", "vibrations with the learned potential PET-OMat (108 atoms): 112 s on 16 vCPUs (AMD EPYC).", "search for sites, and vibrations, with the learned potential PET-OMat, 4 runs (88 to 108 atoms): 93 to 200 s each on 16 vCPUs (AMD EPYC).", "r²SCAN relaxation, 13 runs (88 to 108 atoms): 40 to 727 s each on 16 vCPUs (AMD EPYC, Intel Xeon).", "search for the boundary's structure with the learned potential PET-OMat, 3 runs (88 to 100 atoms): 59 to 96 s each on 16 vCPUs (AMD EPYC)."]}